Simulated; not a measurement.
{"series": "Quadrupole couplings: single H atoms in oxygen vacancies in amorphous InGaZnO₄", "what_changes": "the site", "about": "These values are gathered from the members' own records, and the series may have further members that aren't given here. A pair of members is compared in the methods that have both. The methods disagree on it if two put it in opposite orders, each by more than any stated margin, and it's otherwise too close to tell if one is within that margin. Signs are counted likewise. A percentage is null where the mean size is within the margin. Agreement between methods doesn't show that they're right.", "quantities": [{"quantity": "the size of ⁷¹Ga's C_Q at a metal with a share of the trapped electrons at charge −1 (with two electrons trapped on metals), in MHz", "methods_and_checks": ["Plane-wave PAW DFT in VASP 6.6.1, with the potentials In_d, Ga_d_GW, Zn, O and H, at 450 eV, in a periodic amorphous cell of about 72 metal atoms, made self-consistent at the one k-point (¼, ¼, ¼). Each run begins with a rough one in PBEsol, which in a charged cell gives a BRMIX warning, as it starts from neutral atoms. Every run is a single point at a structure that r²SCAN relaxed in our DFT code, in a cell that a learned potential had quenched. A defect's structure is a minimum from a search about one site. It needn't be the lowest there, nor its charge the stable one. The cell has one defect for about 100 O, and a uniform background cancels any charge. Its O are matched to the perfect film's by the least movement, which also names any vacant site, and a distance from the defect is from the nearest of that site and its H. r²SCAN and LAK are meta-GGAs, and HSE06 is a screened hybrid. A quadrupole coupling, as NMR sees it, is C_Q = eQV_zz/h, where V_zz is the largest principal value in size of the electric field gradient at the nucleus, with the atoms at rest and no spin. η is that tensor's asymmetry, from 0 to 1, and near 1 the sign of C_Q means little. Q is 2.85783 for ²H, −25.58 for ¹⁷O, 772 for ¹¹⁵In, 107 for ⁷¹Ga and 122 for ⁶⁷Zn, in mb (Pyykkö, Mol. Phys. 116, 1328, 2018), the last good to 8%. The cores are frozen, so their polarisation is left out. The atoms described are any H, any hydroxyl's O, the nearest metal to any H on metal and, where electrons are trapped, the nearby metal or pair of metals whose spheres gain most s electrons in r²SCAN. Beside an H, those must also match the metals that hold the electrons in our DFT code. If that leaves no O or no metal, the most changed one is added, which is that within 4 Å whose 1s level the defect moves most, up or down. In, Ga and Zn count as bonded to O within 2.65, 2.35 and 2.5 Å, and to H within 2.45, 2.2 and 2.25, and H to O within 1.3. Against PySCF's r²SCAN with all electrons in 11 small molecules, the gradients at In, Ga and Zn were on average 10 to 12% too small with the usual potentials, and 2 to 4% with semicore ones, which free the next s and p shells. With either they were about 4% too small at O, and 3% too large at H. In four cells of amorphous InGaZnO₄, semicore potentials raised In's by 10%, Ga's by 9% and Zn's by 4%. No value here is corrected for that. In five defects' cells with the usual potentials, a cutoff of 600 eV or four k-points moved an element's in r²SCAN by under 1% on average. No larger cell was tried, and no second code has repeated a film. Against seven measured couplings of Zn, Ga and O in crystalline oxides and hydroxides, r²SCAN's median miss was 20%, which misses our bar of 15%, LAK's 20% and HSE06's 18%. r²SCAN's were 20 to 26% too small at three Ga, 43% at the one Zn, and up to 17% too large at three O. With semicore potentials, which we tried afterwards, its median miss was 18%. We found none at In or H, or in a film."], "members": [{"note": "Its form leaves a lasting rearrangement of the film. Its form lies over another that a wider search found at its site. Its form is of a sort that in HSE06 is almost never as stable as charge +1, except in Ga-rich films with no In.", "r²SCAN": 24.9, "LAK": 26.4, "HSE06": 26.0}, {"note": "Its form is shallow in r²SCAN, and may ionise in a larger cell. Its form is of a sort that in HSE06 is almost never as stable as charge +1, except in Ga-rich films with no In.", "r²SCAN": 20.9, "LAK": 22.1, "HSE06": 22.1}, {"member": "cell 1, site 77, Ga 24 (3 O)", "note": "Its form is shallow in r²SCAN, and may ionise in a larger cell. Its form lies over another that a wider search found at its site. Its form is of a sort that in HSE06 is almost never as stable as charge +1, except in Ga-rich films with no In.", "r²SCAN": 18.2, "LAK": 19.6, "HSE06": 19.4}, {"member": "cell 1, site 77, Ga 34 (3 O)", "note": "Its form is shallow in r²SCAN, and may ionise in a larger cell. Its form lies over another that a wider search found at its site. Its form is of a sort that in HSE06 is almost never as stable as charge +1, except in Ga-rich films with no In.", "r²SCAN": 18.9, "LAK": 20.5}, {"member": "cell 1, site 81, Ga 40 (3 O)", "note": "Its form lies over another that a wider search found at its site. Its form is of a sort that in HSE06 is almost never as stable as charge +1, except in Ga-rich films with no In.", "r²SCAN": 29.6, "LAK": 30.9, "HSE06": 30.9}, {"member": "cell 1, site 81, from a later search, Ga 43 (3 O)", "note": "Its form lies over another that a wider search found at its site. Its form is of a sort that in HSE06 is almost never as stable as charge +1, except in Ga-rich films with no In.", "r²SCAN": 27.7, "LAK": 29.4, "HSE06": 28.7}, {"member": "cell 1, site 81, from a later search, Ga 44 (3 O)", "note": "Its form lies over another that a wider search found at its site. Its form is of a sort that in HSE06 is almost never as stable as charge +1, except in Ga-rich films with no In.", "r²SCAN": 23.9, "LAK": 25.5, "HSE06": 25.0}, {"member": "cell 1, site 97, Ga 26 (3 O)", "note": "Its form is shallow in r²SCAN, and may ionise in a larger cell. Its form leaves a lasting rearrangement of the film. Its form lies over another that a wider search found at its site. Its form is of a sort that in HSE06 is almost never as stable as charge +1, except in Ga-rich films with no In.", "r²SCAN": 25.1, "LAK": 26.7, "HSE06": 26.2}, {"member": "cell 1, site 97, from a later search, Ga 30 (3 O)", "note": "Its form is shallow in r²SCAN, and may ionise in a larger cell. Its form lies over another that a wider search found at its site. Its form is of a sort that in HSE06 is almost never as stable as charge +1, except in Ga-rich films with no In.", "r²SCAN": 21.7, "LAK": 22.6, "HSE06": 22.5}, {"member": "cell 1, site 97, from a still later search, Ga 32 (3 O)", "note": "Its form is shallow in r²SCAN, and may ionise in a larger cell. Its form leaves a lasting rearrangement of the film. Its form lies over another that a wider search found at its site. Its form is of a sort that in HSE06 is almost never as stable as charge +1, except in Ga-rich films with no In.", "r²SCAN": 16.5, "LAK": 17.0}, {"member": "cell 1, site 98, Ga 39 (3 O)", "note": "Its form is shallow in r²SCAN, and may ionise in a larger cell. Its form lies over another that a wider search found at its site. Its form is of a sort that in HSE06 is almost never as stable as charge +1, except in Ga-rich films with no In.", "r²SCAN": 26.2, "LAK": 26.6}, {"member": "cell 1, site 98, Ga 42 (3 O)", "note": "Its form is shallow in r²SCAN, and may ionise in a larger cell. Its form lies over another that a wider search found at its site. Its form is of a sort that in HSE06 is almost never as stable as charge +1, except in Ga-rich films with no In.", "r²SCAN": 26.2, "LAK": 28.0, "HSE06": 27.6}, {"member": "cell 2, site 136, from a later search, Ga 32 (3 O)", "note": "Its form is of a sort that in HSE06 is almost never as stable as charge +1, except in Ga-rich films with no In.", "r²SCAN": 32.3, "LAK": 33.3, "HSE06": 33.7}, {"member": "cell 2, site 164, Ga 29 (3 O)", "note": "Its form lies over another that a wider search found at its site. Its form is of a sort that in HSE06 is almost never as stable as charge +1, except in Ga-rich films with no In.", "r²SCAN": 11.9, "LAK": 11.0, "HSE06": 12.5}, {"member": "cell 3, site 119, Ga 26 (3 O)", "note": "Its form is of a sort that in HSE06 is almost never as stable as charge +1, except in Ga-rich films with no In.", "r²SCAN": 20.2, "LAK": 20.7, "HSE06": 21.3}, {"note": "Its form leaves a lasting rearrangement of the film. Its form lies over another that a wider search found at its site. Its form is of a sort that in HSE06 is almost never as stable as charge +1, except in Ga-rich films with no In.", "r²SCAN": 13.9, "LAK": 15.6, "HSE06": 14.6}, {"member": "cell 3, site 99, Ga 36 (3 O)", "note": "Its form lies over another that a wider search found at its site. Its form is of a sort that in HSE06 is almost never as stable as charge +1, except in Ga-rich films with no In.", "r²SCAN": 19.5, "LAK": 20.7, "HSE06": 20.3}, {"member": "cell 4, site 102, Ga 24 (3 O)", "note": "Its form lies over another that a wider search found at its site. Its form is of a sort that in HSE06 is almost never as stable as charge +1, except in Ga-rich films with no In.", "r²SCAN": 14.2, "LAK": 14.8, "HSE06": 15.1}, {"member": "cell 4, site 130, Ga 25 (4 O)", "note": "Its form is shallow in r²SCAN, and may ionise in a larger cell. Its form lies over another that a wider search found at its site. Its form is of a sort that in HSE06 is almost never as stable as charge +1, except in Ga-rich films with no In.", "r²SCAN": 16.8, "LAK": 15.9, "HSE06": 17.3}, {"member": "cell 4, site 130, Ga 45 (4 O)", "note": "Its form is shallow in r²SCAN, and may ionise in a larger cell. Its form lies over another that a wider search found at its site. Its form is of a sort that in HSE06 is almost never as stable as charge +1, except in Ga-rich films with no In.", "LAK": 18.3, "HSE06": 18.4}, {"member": "cell 4, site 130, from a later search, Ga 29 (3 O)", "note": "Its form is shallow in r²SCAN, and may ionise in a larger cell. Its form lies over another that a wider search found at its site. Its form is of a sort that in HSE06 is almost never as stable as charge +1, except in Ga-rich films with no In.", "r²SCAN": 18.4, "LAK": 19.8, "HSE06": 19.9}, {"member": "cell 4, site 162, Ga 26 (2 O and 1 H)", "note": "Its form lies over another that a wider search found at its site. Its form is of a sort that in HSE06 is almost never as stable as charge +1, except in Ga-rich films with no In. Its form relaxes to another structure in HSE06.", "r²SCAN": 23.2, "LAK": 24.7, "HSE06": 23.8}, {"member": "cell 4, site 162, from a later search, Ga 26 (3 O)", "note": "Its form is shallow in r²SCAN, and may ionise in a larger cell. Its form lies over another that a wider search found at its site. Its form is of a sort that in HSE06 is almost never as stable as charge +1, except in Ga-rich films with no In.", "r²SCAN": 19.4, "HSE06": 20.8}, {"member": "cell 5, site 159, Ga 46 (3 O)", "note": "Its form is shallow in r²SCAN, and may ionise in a larger cell. Its form is of a sort that in HSE06 is almost never as stable as charge +1, except in Ga-rich films with no In.", "r²SCAN": 27.2, "LAK": 29.2, "HSE06": 28.6}, {"member": "cell 5, site 92, Ga 32 (3 O)", "note": "Its form lies over another that a wider search found at its site. Its form is of a sort that in HSE06 is almost never as stable as charge +1, except in Ga-rich films with no In.", "r²SCAN": 15.6, "LAK": 16.2}, {"member": "cell 5, site 96, Ga 34 (3 O)", "note": "Its form lies over another that a wider search found at its site. Its form is of a sort that in HSE06 is almost never as stable as charge +1, except in Ga-rich films with no In.", "r²SCAN": 10.5, "LAK": 11.5, "HSE06": 11.7}, {"member": "cell 6, site 132, from a later search, Ga 45 (3 O)", "note": "Its form is of a sort that in HSE06 is almost never as stable as charge +1, except in Ga-rich films with no In.", "r²SCAN": 11.6, "LAK": 11.1, "HSE06": 12.0}, {"member": "cell 6, site 161, Ga 42 (3 O)", "note": "Its form lies over another that a wider search found at its site. Its form is of a sort that in HSE06 is almost never as stable as charge +1, except in Ga-rich films with no In.", "r²SCAN": 14.1, "LAK": 14.7, "HSE06": 14.5}, {"member": "cell 6, site 73, Ga 32 (2 O)", "note": "Its form lies over another that a wider search found at its site. Its form is of a sort that in HSE06 is almost never as stable as charge +1, except in Ga-rich films with no In.", "r²SCAN": 40.4, "LAK": 41.9, "HSE06": 41.7}, {"note": "Its form is shallow in r²SCAN, and may ionise in a larger cell. Its form lies over another that a wider search found at its site. Its form is of a sort that in HSE06 is almost never as stable as charge +1, except in Ga-rich films with no In.", "r²SCAN": 29.9, "LAK": 30.9, "HSE06": 30.8}, {"note": "Its form is of a sort that in HSE06 is almost never as stable as charge +1, except in Ga-rich films with no In.", "LAK": 14.2, "HSE06": 13.2}, {"member": "cell 7, site 126, Ga 44 (3 O)", "note": "Its form leaves a lasting rearrangement of the film. Its form lies over another that a wider search found at its site. Its form is of a sort that in HSE06 is almost never as stable as charge +1, except in Ga-rich films with no In.", "r²SCAN": 22.5, "LAK": 23.4, "HSE06": 23.1}, {"note": "Its form is shallow in r²SCAN, and may ionise in a larger cell. Its form lies over another that a wider search found at its site. Its form is of a sort that in HSE06 is almost never as stable as charge +1, except in Ga-rich films with no In.", "r²SCAN": 12.3, "LAK": 10.9, "HSE06": 11.8}, {"note": "Its form leaves a lasting rearrangement of the film. Its form lies over another that a wider search found at its site. Its form is of a sort that in HSE06 is almost never as stable as charge +1, except in Ga-rich films with no In.", "r²SCAN": 26.9, "LAK": 27.5, "HSE06": 27.6}, {"note": "Its form is of a sort that in HSE06 is almost never as stable as charge +1, except in Ga-rich films with no In.", "r²SCAN": 31.6, "LAK": 32.3, "HSE06": 32.8}, {"note": "Its form is of a sort that in HSE06 is almost never as stable as charge +1, except in Ga-rich films with no In.", "r²SCAN": 16.2, "HSE06": 17.2}]}, {"quantity": "the size of ⁷¹Ga's C_Q at the nearest metal to an H on metal at charge −1 (with two electrons trapped on metals), in MHz", "methods_and_checks": ["Plane-wave PAW DFT in VASP 6.6.1, with the potentials In_d, Ga_d_GW, Zn, O and H, at 450 eV, in a periodic amorphous cell of about 72 metal atoms, made self-consistent at the one k-point (¼, ¼, ¼). Each run begins with a rough one in PBEsol, which in a charged cell gives a BRMIX warning, as it starts from neutral atoms. Every run is a single point at a structure that r²SCAN relaxed in our DFT code, in a cell that a learned potential had quenched. A defect's structure is a minimum from a search about one site. It needn't be the lowest there, nor its charge the stable one. The cell has one defect for about 100 O, and a uniform background cancels any charge. Its O are matched to the perfect film's by the least movement, which also names any vacant site, and a distance from the defect is from the nearest of that site and its H. r²SCAN and LAK are meta-GGAs, and HSE06 is a screened hybrid. A quadrupole coupling, as NMR sees it, is C_Q = eQV_zz/h, where V_zz is the largest principal value in size of the electric field gradient at the nucleus, with the atoms at rest and no spin. η is that tensor's asymmetry, from 0 to 1, and near 1 the sign of C_Q means little. Q is 2.85783 for ²H, −25.58 for ¹⁷O, 772 for ¹¹⁵In, 107 for ⁷¹Ga and 122 for ⁶⁷Zn, in mb (Pyykkö, Mol. Phys. 116, 1328, 2018), the last good to 8%. The cores are frozen, so their polarisation is left out. The atoms described are any H, any hydroxyl's O, the nearest metal to any H on metal and, where electrons are trapped, the nearby metal or pair of metals whose spheres gain most s electrons in r²SCAN. Beside an H, those must also match the metals that hold the electrons in our DFT code. If that leaves no O or no metal, the most changed one is added, which is that within 4 Å whose 1s level the defect moves most, up or down. In, Ga and Zn count as bonded to O within 2.65, 2.35 and 2.5 Å, and to H within 2.45, 2.2 and 2.25, and H to O within 1.3. Against PySCF's r²SCAN with all electrons in 11 small molecules, the gradients at In, Ga and Zn were on average 10 to 12% too small with the usual potentials, and 2 to 4% with semicore ones, which free the next s and p shells. With either they were about 4% too small at O, and 3% too large at H. In four cells of amorphous InGaZnO₄, semicore potentials raised In's by 10%, Ga's by 9% and Zn's by 4%. No value here is corrected for that. In five defects' cells with the usual potentials, a cutoff of 600 eV or four k-points moved an element's in r²SCAN by under 1% on average. No larger cell was tried, and no second code has repeated a film. Against seven measured couplings of Zn, Ga and O in crystalline oxides and hydroxides, r²SCAN's median miss was 20%, which misses our bar of 15%, LAK's 20% and HSE06's 18%. r²SCAN's were 20 to 26% too small at three Ga, 43% at the one Zn, and up to 17% too large at three O. With semicore potentials, which we tried afterwards, its median miss was 18%. We found none at In or H, or in a film."], "members": [{"note": "Its form leaves a lasting rearrangement of the film. Its form lies over another that a wider search found at its site. Its form is of a sort that in HSE06 is almost never as stable as charge +1, except in Ga-rich films with no In.", "r²SCAN": 7.9, "LAK": 7.9, "HSE06": 8.1}, {"member": "cell 1, site 81, Ga 43 (3 O and 1 H)", "note": "Its form lies over another that a wider search found at its site. Its form is of a sort that in HSE06 is almost never as stable as charge +1, except in Ga-rich films with no In.", "r²SCAN": 27.2, "LAK": 27.1, "HSE06": 27.7}, {"member": "cell 1, site 97, Ga 32 (3 O and 1 H)", "note": "Its form is shallow in r²SCAN, and may ionise in a larger cell. Its form leaves a lasting rearrangement of the film. Its form lies over another that a wider search found at its site. Its form is of a sort that in HSE06 is almost never as stable as charge +1, except in Ga-rich films with no In.", "r²SCAN": 19.4, "LAK": 19.3}, {"member": "cell 1, site 97, from a later search, Ga 32 (3 O and 1 H)", "note": "Its form is shallow in r²SCAN, and may ionise in a larger cell. Its form lies over another that a wider search found at its site. Its form is of a sort that in HSE06 is almost never as stable as charge +1, except in Ga-rich films with no In.", "r²SCAN": 11.5, "LAK": 11.6, "HSE06": 11.7}, {"member": "cell 1, site 97, from a still later search, Ga 30 (4 O and 1 H)", "note": "Its form is shallow in r²SCAN, and may ionise in a larger cell. Its form leaves a lasting rearrangement of the film. Its form lies over another that a wider search found at its site. Its form is of a sort that in HSE06 is almost never as stable as charge +1, except in Ga-rich films with no In.", "LAK": 16.2, "HSE06": 17.0}, {"member": "cell 1, site 98, from a later search, Ga 42 (3 O and 1 H)", "note": "Its form is shallow in r²SCAN, and may ionise in a larger cell. Its form is of a sort that in HSE06 is almost never as stable as charge +1, except in Ga-rich films with no In.", "r²SCAN": 36.3, "LAK": 36.4, "HSE06": 37.0}, {"member": "cell 2, site 148, Ga 24 (4 O and 1 H)", "note": "Its form is shallow in r²SCAN, and may ionise in a larger cell. Its form is of a sort that in HSE06 is almost never as stable as charge +1, except in Ga-rich films with no In.", "r²SCAN": 13.9, "LAK": 14.0, "HSE06": 14.3}, {"member": "cell 2, site 83, Ga 42 (3 O and 1 H)", "note": "Its form is shallow in r²SCAN, and may ionise in a larger cell. Its form lies over another that a wider search found at its site. Its form is of a sort that in HSE06 is almost never as stable as charge +1, except in Ga-rich films with no In.", "r²SCAN": 26.9, "LAK": 26.7, "HSE06": 27.6}, {"note": "Its form leaves a lasting rearrangement of the film. Its form lies over another that a wider search found at its site. Its form is of a sort that in HSE06 is almost never as stable as charge +1, except in Ga-rich films with no In.", "r²SCAN": 25.1, "LAK": 25.1, "HSE06": 25.8}, {"member": "cell 4, site 130, from a later search, Ga 25 (4 O and 1 H)", "note": "Its form is shallow in r²SCAN, and may ionise in a larger cell. Its form lies over another that a wider search found at its site. Its form is of a sort that in HSE06 is almost never as stable as charge +1, except in Ga-rich films with no In.", "r²SCAN": 22.0, "LAK": 22.2, "HSE06": 22.6}, {"member": "cell 4, site 136, Ga 31 (5 O and 1 H)", "note": "Its form lies over another that a wider search found at its site. Its form is of a sort that in HSE06 is almost never as stable as charge +1, except in Ga-rich films with no In.", "r²SCAN": 19.2, "LAK": 19.5, "HSE06": 19.5}, {"member": "cell 4, site 162, from a later search, Ga 27 (4 O and 1 H)", "note": "Its form is shallow in r²SCAN, and may ionise in a larger cell. Its form lies over another that a wider search found at its site. Its form is of a sort that in HSE06 is almost never as stable as charge +1, except in Ga-rich films with no In.", "r²SCAN": 11.1, "LAK": 11.3, "HSE06": 11.1}, {"member": "cell 4, site 73, Ga 40 (3 O and 1 H)", "note": "Its form is shallow in r²SCAN, and may ionise in a larger cell. Its form lies over another that a wider search found at its site. Its form is of a sort that in HSE06 is almost never as stable as charge +1, except in Ga-rich films with no In.", "r²SCAN": 21.8, "LAK": 21.8, "HSE06": 22.2}, {"member": "cell 5, site 152, Ga 24 (3 O and 1 H)", "note": "Its form is shallow in r²SCAN, and may ionise in a larger cell. Its form is of a sort that in HSE06 is almost never as stable as charge +1, except in Ga-rich films with no In.", "r²SCAN": 34.1, "LAK": 34.4, "HSE06": 35.5}, {"member": "cell 5, site 159, Ga 38 (3 O and 1 H)", "note": "Its form is shallow in r²SCAN, and may ionise in a larger cell. Its form is of a sort that in HSE06 is almost never as stable as charge +1, except in Ga-rich films with no In."}, {"member": "cell 5, site 96, Ga 27 (3 O and 1 H)", "note": "Its form lies over another that a wider search found at its site. Its form is of a sort that in HSE06 is almost never as stable as charge +1, except in Ga-rich films with no In.", "r²SCAN": 16.5, "HSE06": 17.0}, {"member": "cell 6, site 131, Ga 47 (4 O and 1 H)", "note": "Its form is shallow in r²SCAN, and may ionise in a larger cell. Its form lies over another that a wider search found at its site. Its form is of a sort that in HSE06 is almost never as stable as charge +1, except in Ga-rich films with no In.", "r²SCAN": 22.5, "LAK": 22.7, "HSE06": 23.3}, {"member": "cell 6, site 161, Ga 35 (4 O and 1 H)", "note": "Its form lies over another that a wider search found at its site. Its form is of a sort that in HSE06 is almost never as stable as charge +1, except in Ga-rich films with no In.", "r²SCAN": 27.6, "LAK": 27.8, "HSE06": 28.1}, {"member": "cell 7, site 105, from a later search, Ga 29 (4 O and 1 H)", "note": "Its form is shallow in r²SCAN, and may ionise in a larger cell. Its form is of a sort that in HSE06 is almost never as stable as charge +1, except in Ga-rich films with no In. Its form relaxes to another structure in HSE06.", "r²SCAN": 10.1, "LAK": 10.2, "HSE06": 10.5}, {"member": "cell 7, site 126, Ga 40 (4 O and 1 H)", "note": "Its form leaves a lasting rearrangement of the film. Its form lies over another that a wider search found at its site. Its form is of a sort that in HSE06 is almost never as stable as charge +1, except in Ga-rich films with no In.", "r²SCAN": 24.3, "LAK": 24.5, "HSE06": 24.8}, {"member": "cell 7, site 153, Ga 34 (3 O and 1 H)", "note": "Its form is shallow in r²SCAN, and may ionise in a larger cell. Its form leaves a lasting rearrangement of the film. Its form is of a sort that in HSE06 is almost never as stable as charge +1, except in Ga-rich films with no In.", "r²SCAN": 12.2, "LAK": 12.1}, {"note": "Its form leaves a lasting rearrangement of the film. Its form lies over another that a wider search found at its site. Its form is of a sort that in HSE06 is almost never as stable as charge +1, except in Ga-rich films with no In.", "r²SCAN": 29.1, "LAK": 29.0, "HSE06": 29.7}, {"member": "cell 8, site 121, Ga 27 (3 O and 1 H)", "note": "Its form is shallow in r²SCAN, and may ionise in a larger cell. Its form is of a sort that in HSE06 is almost never as stable as charge +1, except in Ga-rich films with no In.", "r²SCAN": 8.5, "LAK": 8.5, "HSE06": 8.8}, {"member": "cell 8, site 126, Ga 43 (4 O and 1 H)", "note": "Its form is shallow in r²SCAN, and may ionise in a larger cell. Its form is of a sort that in HSE06 is almost never as stable as charge +1, except in Ga-rich films with no In.", "r²SCAN": 25.5, "LAK": 25.9, "HSE06": 26.1}]}, {"quantity": "the size of ²H's C_Q at an H on metal at charge −1 (with two electrons trapped on metals), in MHz", "methods_and_checks": ["Plane-wave PAW DFT in VASP 6.6.1, with the potentials In_d, Ga_d_GW, Zn, O and H, at 450 eV, in a periodic amorphous cell of about 72 metal atoms, made self-consistent at the one k-point (¼, ¼, ¼). Each run begins with a rough one in PBEsol, which in a charged cell gives a BRMIX warning, as it starts from neutral atoms. Every run is a single point at a structure that r²SCAN relaxed in our DFT code, in a cell that a learned potential had quenched. A defect's structure is a minimum from a search about one site. It needn't be the lowest there, nor its charge the stable one. The cell has one defect for about 100 O, and a uniform background cancels any charge. Its O are matched to the perfect film's by the least movement, which also names any vacant site, and a distance from the defect is from the nearest of that site and its H. r²SCAN and LAK are meta-GGAs, and HSE06 is a screened hybrid. A quadrupole coupling, as NMR sees it, is C_Q = eQV_zz/h, where V_zz is the largest principal value in size of the electric field gradient at the nucleus, with the atoms at rest and no spin. η is that tensor's asymmetry, from 0 to 1, and near 1 the sign of C_Q means little. Q is 2.85783 for ²H, −25.58 for ¹⁷O, 772 for ¹¹⁵In, 107 for ⁷¹Ga and 122 for ⁶⁷Zn, in mb (Pyykkö, Mol. Phys. 116, 1328, 2018), the last good to 8%. The cores are frozen, so their polarisation is left out. The atoms described are any H, any hydroxyl's O, the nearest metal to any H on metal and, where electrons are trapped, the nearby metal or pair of metals whose spheres gain most s electrons in r²SCAN. Beside an H, those must also match the metals that hold the electrons in our DFT code. If that leaves no O or no metal, the most changed one is added, which is that within 4 Å whose 1s level the defect moves most, up or down. In, Ga and Zn count as bonded to O within 2.65, 2.35 and 2.5 Å, and to H within 2.45, 2.2 and 2.25, and H to O within 1.3. Against PySCF's r²SCAN with all electrons in 11 small molecules, the gradients at In, Ga and Zn were on average 10 to 12% too small with the usual potentials, and 2 to 4% with semicore ones, which free the next s and p shells. With either they were about 4% too small at O, and 3% too large at H. In four cells of amorphous InGaZnO₄, semicore potentials raised In's by 10%, Ga's by 9% and Zn's by 4%. No value here is corrected for that. In five defects' cells with the usual potentials, a cutoff of 600 eV or four k-points moved an element's in r²SCAN by under 1% on average. No larger cell was tried, and no second code has repeated a film. Against seven measured couplings of Zn, Ga and O in crystalline oxides and hydroxides, r²SCAN's median miss was 20%, which misses our bar of 15%, LAK's 20% and HSE06's 18%. r²SCAN's were 20 to 26% too small at three Ga, 43% at the one Zn, and up to 17% too large at three O. With semicore potentials, which we tried afterwards, its median miss was 18%. We found none at In or H, or in a film."], "members": [{"note": "Its form leaves a lasting rearrangement of the film. Its form lies over another that a wider search found at its site. Its form is of a sort that in HSE06 is almost never as stable as charge +1, except in Ga-rich films with no In.", "r²SCAN": 0.073, "LAK": 0.075, "HSE06": 0.075}, {"note": "Its form is shallow in r²SCAN, and may ionise in a larger cell. Its form is of a sort that in HSE06 is almost never as stable as charge +1, except in Ga-rich films with no In.", "r²SCAN": 0.067}, {"note": "Its form is shallow in r²SCAN, and may ionise in a larger cell. Its form lies over another that a wider search found at its site. Its form is of a sort that in HSE06 is almost never as stable as charge +1, except in Ga-rich films with no In.", "LAK": 0.05, "HSE06": 0.048}, {"note": "Its form is shallow in r²SCAN, and may ionise in a larger cell. Its form is of a sort that in HSE06 is almost never as stable as charge +1, except in Ga-rich films with no In.", "r²SCAN": 0.091, "LAK": 0.094, "HSE06": 0.094}, {"note": "Its form lies over another that a wider search found at its site. Its form is of a sort that in HSE06 is almost never as stable as charge +1, except in Ga-rich films with no In.", "r²SCAN": 0.077, "LAK": 0.081, "HSE06": 0.077}, {"note": "Its form lies over another that a wider search found at its site. Its form is of a sort that in HSE06 is almost never as stable as charge +1, except in Ga-rich films with no In.", "LAK": 0.065}, {"note": "Its form is shallow in r²SCAN, and may ionise in a larger cell. Its form lies over another that a wider search found at its site. Its form is of a sort that in HSE06 is almost never as stable as charge +1, except in Ga-rich films with no In.", "r²SCAN": 0.06}, {"note": "Its form is shallow in r²SCAN, and may ionise in a larger cell. Its form lies over another that a wider search found at its site. Its form is of a sort that in HSE06 is almost never as stable as charge +1, except in Ga-rich films with no In.", "r²SCAN": 0.08, "LAK": 0.083, "HSE06": 0.082}, {"note": "Its form is shallow in r²SCAN, and may ionise in a larger cell. Its form leaves a lasting rearrangement of the film. Its form lies over another that a wider search found at its site. Its form is of a sort that in HSE06 is almost never as stable as charge +1, except in Ga-rich films with no In.", "r²SCAN": 0.051, "LAK": 0.053, "HSE06": 0.053}, {"note": "Its form is shallow in r²SCAN, and may ionise in a larger cell. Its form lies over another that a wider search found at its site. Its form is of a sort that in HSE06 is almost never as stable as charge +1, except in Ga-rich films with no In.", "r²SCAN": 0.076, "LAK": 0.079, "HSE06": 0.077}, {"note": "Its form is shallow in r²SCAN, and may ionise in a larger cell. Its form leaves a lasting rearrangement of the film. Its form lies over another that a wider search found at its site. Its form is of a sort that in HSE06 is almost never as stable as charge +1, except in Ga-rich films with no In.", "r²SCAN": 0.077, "LAK": 0.079, "HSE06": 0.08}, {"note": "Its form is shallow in r²SCAN, and may ionise in a larger cell. Its form lies over another that a wider search found at its site. Its form is of a sort that in HSE06 is almost never as stable as charge +1, except in Ga-rich films with no In.", "r²SCAN": 0.065, "LAK": 0.067, "HSE06": 0.068}, {"note": "Its form is shallow in r²SCAN, and may ionise in a larger cell. Its form is of a sort that in HSE06 is almost never as stable as charge +1, except in Ga-rich films with no In.", "r²SCAN": 0.083, "LAK": 0.086, "HSE06": 0.083}, {"note": "Its form is shallow in r²SCAN, and may ionise in a larger cell. Its form is of a sort that in HSE06 is almost never as stable as charge +1, except in Ga-rich films with no In.", "r²SCAN": 0.058, "LAK": 0.061, "HSE06": 0.06}, {"note": "Its form is shallow in r²SCAN, and may ionise in a larger cell. Its form leaves a lasting rearrangement of the film. Its form lies over another that a wider search found at its site. Its form is of a sort that in HSE06 is almost never as stable as charge +1, except in Ga-rich films with no In.", "LAK": 0.049, "HSE06": 0.049}, {"note": "Its form leaves a lasting rearrangement of the film. Its form lies over another that a wider search found at its site. Its form is of a sort that in HSE06 is almost never as stable as charge +1, except in Ga-rich films with no In.", "LAK": 0.071, "HSE06": 0.071}, {"note": "Its form is of a sort that in HSE06 is almost never as stable as charge +1, except in Ga-rich films with no In.", "r²SCAN": 0.079, "LAK": 0.081, "HSE06": 0.081}, {"note": "Its form is shallow in r²SCAN, and may ionise in a larger cell. Its form is of a sort that in HSE06 is almost never as stable as charge +1, except in Ga-rich films with no In.", "LAK": 0.065}, {"note": "Its form lies over another that a wider search found at its site. Its form is of a sort that in HSE06 is almost never as stable as charge +1, except in Ga-rich films with no In.", "r²SCAN": 0.093, "LAK": 0.096, "HSE06": 0.096}, {"note": "Its form is shallow in r²SCAN, and may ionise in a larger cell. Its form lies over another that a wider search found at its site. Its form is of a sort that in HSE06 is almost never as stable as charge +1, except in Ga-rich films with no In.", "r²SCAN": 0.075, "LAK": 0.079, "HSE06": 0.076}, {"note": "Its form is shallow in r²SCAN, and may ionise in a larger cell. Its form leaves a lasting rearrangement of the film. Its form lies over another that a wider search found at its site. Its form is of a sort that in HSE06 is almost never as stable as charge +1, except in Ga-rich films with no In.", "r²SCAN": 0.078, "LAK": 0.082, "HSE06": 0.079}, {"note": "Its form is of a sort that in HSE06 is almost never as stable as charge +1, except in Ga-rich films with no In.", "r²SCAN": 0.06}, {"note": "Its form leaves a lasting rearrangement of the film. Its form lies over another that a wider search found at its site. Its form is of a sort that in HSE06 is almost never as stable as charge +1, except in Ga-rich films with no In.", "r²SCAN": 0.075, "LAK": 0.078, "HSE06": 0.075}, {"note": "Its form is of a sort that in HSE06 is almost never as stable as charge +1, except in Ga-rich films with no In.", "r²SCAN": 0.068}, {"note": "Its form is of a sort that in HSE06 is almost never as stable as charge +1, except in Ga-rich films with no In.", "r²SCAN": 0.071, "LAK": 0.074, "HSE06": 0.073}, {"note": "Its form lies over another that a wider search found at its site. Its form is of a sort that in HSE06 is almost never as stable as charge +1, except in Ga-rich films with no In.", "r²SCAN": 0.056, "LAK": 0.058, "HSE06": 0.059}, {"note": "Its form lies over another that a wider search found at its site. Its form is of a sort that in HSE06 is almost never as stable as charge +1, except in Ga-rich films with no In.", "r²SCAN": 0.086, "LAK": 0.088, "HSE06": 0.089}, {"note": "Its form lies over another that a wider search found at its site. Its form is of a sort that in HSE06 is almost never as stable as charge +1, except in Ga-rich films with no In.", "r²SCAN": 0.095, "LAK": 0.099, "HSE06": 0.097}, {"note": "Its form is shallow in r²SCAN, and may ionise in a larger cell. Its form lies over another that a wider search found at its site. Its form is of a sort that in HSE06 is almost never as stable as charge +1, except in Ga-rich films with no In.", "r²SCAN": 0.079, "LAK": 0.081, "HSE06": 0.082}, {"note": "Its form is shallow in r²SCAN, and may ionise in a larger cell. Its form lies over another that a wider search found at its site. Its form is of a sort that in HSE06 is almost never as stable as charge +1, except in Ga-rich films with no In.", "r²SCAN": 0.05, "LAK": 0.052, "HSE06": 0.051}, {"note": "Its form lies over another that a wider search found at its site. Its form is of a sort that in HSE06 is almost never as stable as charge +1, except in Ga-rich films with no In.", "r²SCAN": 0.102, "LAK": 0.105, "HSE06": 0.105}, {"note": "Its form lies over another that a wider search found at its site. Its form is of a sort that in HSE06 is almost never as stable as charge +1, except in Ga-rich films with no In. Its form relaxes to another structure in HSE06.", "r²SCAN": 0.077, "LAK": 0.079, "HSE06": 0.08}, {"note": "Its form is shallow in r²SCAN, and may ionise in a larger cell. Its form lies over another that a wider search found at its site. Its form is of a sort that in HSE06 is almost never as stable as charge +1, except in Ga-rich films with no In.", "LAK": 0.074, "HSE06": 0.075}, {"note": "Its form is shallow in r²SCAN, and may ionise in a larger cell. Its form lies over another that a wider search found at its site. Its form is of a sort that in HSE06 is almost never as stable as charge +1, except in Ga-rich films with no In.", "r²SCAN": 0.073, "LAK": 0.076, "HSE06": 0.075}, {"note": "Its form lies over another that a wider search found at its site. Its form is of a sort that in HSE06 is almost never as stable as charge +1, except in Ga-rich films with no In.", "r²SCAN": 0.053, "LAK": 0.055, "HSE06": 0.054}, {"note": "Its form is shallow in r²SCAN, and may ionise in a larger cell. Its form is of a sort that in HSE06 is almost never as stable as charge +1, except in Ga-rich films with no In.", "r²SCAN": 0.045}, {"note": "Its form lies over another that a wider search found at its site. Its form is of a sort that in HSE06 is almost never as stable as charge +1, except in Ga-rich films with no In.", "r²SCAN": 0.051, "LAK": 0.053, "HSE06": 0.053}, {"note": "Its form is shallow in r²SCAN, and may ionise in a larger cell. Its form lies over another that a wider search found at its site. Its form is of a sort that in HSE06 is almost never as stable as charge +1, except in Ga-rich films with no In.", "r²SCAN": 0.039, "HSE06": 0.04}, {"note": "Its form is shallow in r²SCAN, and may ionise in a larger cell. Its form is of a sort that in HSE06 is almost never as stable as charge +1, except in Ga-rich films with no In.", "r²SCAN": 0.087, "LAK": 0.09, "HSE06": 0.087}, {"note": "Its form is shallow in r²SCAN, and may ionise in a larger cell. Its form is of a sort that in HSE06 is almost never as stable as charge +1, except in Ga-rich films with no In.", "r²SCAN": 0.081, "LAK": 0.084, "HSE06": 0.082}, {"note": "Its form leaves a lasting rearrangement of the film. Its form is of a sort that in HSE06 is almost never as stable as charge +1, except in Ga-rich films with no In.", "r²SCAN": 0.076, "LAK": 0.078, "HSE06": 0.078}, {"note": "Its form lies over another that a wider search found at its site. Its form is of a sort that in HSE06 is almost never as stable as charge +1, except in Ga-rich films with no In.", "HSE06": 0.042}, {"note": "Its form is shallow in r²SCAN, and may ionise in a larger cell. Its form lies over another that a wider search found at its site. Its form is of a sort that in HSE06 is almost never as stable as charge +1, except in Ga-rich films with no In.", "r²SCAN": 0.088, "LAK": 0.09, "HSE06": 0.091}, {"note": "Its form lies over another that a wider search found at its site. Its form is of a sort that in HSE06 is almost never as stable as charge +1, except in Ga-rich films with no In."}, {"note": "Its form is shallow in r²SCAN, and may ionise in a larger cell. Its form is of a sort that in HSE06 is almost never as stable as charge +1, except in Ga-rich films with no In.", "r²SCAN": 0.054, "LAK": 0.056, "HSE06": 0.056}, {"note": "Its form is shallow in r²SCAN, and may ionise in a larger cell. Its form lies over another that a wider search found at its site. Its form is of a sort that in HSE06 is almost never as stable as charge +1, except in Ga-rich films with no In.", "LAK": 0.065, "HSE06": 0.066}, {"note": "Its form is shallow in r²SCAN, and may ionise in a larger cell. Its form lies over another that a wider search found at its site. Its form is of a sort that in HSE06 is almost never as stable as charge +1, except in Ga-rich films with no In.", "r²SCAN": 0.05, "LAK": 0.052, "HSE06": 0.051}, {"note": "Its form is of a sort that in HSE06 is almost never as stable as charge +1, except in Ga-rich films with no In.", "r²SCAN": 0.032, "LAK": 0.033, "HSE06": 0.034}, {"note": "Its form lies over another that a wider search found at its site. Its form is of a sort that in HSE06 is almost never as stable as charge +1, except in Ga-rich films with no In.", "r²SCAN": 0.075, "LAK": 0.078, "HSE06": 0.075}, {"note": "Its form lies over another that a wider search found at its site. Its form is of a sort that in HSE06 is almost never as stable as charge +1, except in Ga-rich films with no In.", "r²SCAN": 0.028, "LAK": 0.03, "HSE06": 0.029}, {"note": "Its form is shallow in r²SCAN, and may ionise in a larger cell. Its form lies over another that a wider search found at its site. Its form is of a sort that in HSE06 is almost never as stable as charge +1, except in Ga-rich films with no In.", "r²SCAN": 0.05, "LAK": 0.052, "HSE06": 0.051}, {"note": "Its form lies over another that a wider search found at its site. Its form is of a sort that in HSE06 is almost never as stable as charge +1, except in Ga-rich films with no In.", "LAK": 0.075, "HSE06": 0.074}, {"note": "Its form is shallow in r²SCAN, and may ionise in a larger cell. Its form is of a sort that in HSE06 is almost never as stable as charge +1, except in Ga-rich films with no In. Its form relaxes to another structure in HSE06.", "LAK": 0.064, "HSE06": 0.065}, {"note": "Its form is shallow in r²SCAN, and may ionise in a larger cell. Its form lies over another that a wider search found at its site. Its form is of a sort that in HSE06 is almost never as stable as charge +1, except in Ga-rich films with no In.", "LAK": 0.048, "HSE06": 0.049}, {"note": "Its form is of a sort that in HSE06 is almost never as stable as charge +1, except in Ga-rich films with no In.", "r²SCAN": 0.061}, {"note": "Its form leaves a lasting rearrangement of the film. Its form lies over another that a wider search found at its site. Its form is of a sort that in HSE06 is almost never as stable as charge +1, except in Ga-rich films with no In.", "LAK": 0.075, "HSE06": 0.074}, {"note": "Its form is shallow in r²SCAN, and may ionise in a larger cell. Its form lies over another that a wider search found at its site. Its form is of a sort that in HSE06 is almost never as stable as charge +1, except in Ga-rich films with no In.", "r²SCAN": 0.059, "HSE06": 0.061}, {"note": "Its form is shallow in r²SCAN, and may ionise in a larger cell. Its form leaves a lasting rearrangement of the film. Its form is of a sort that in HSE06 is almost never as stable as charge +1, except in Ga-rich films with no In.", "r²SCAN": 0.074, "LAK": 0.078, "HSE06": 0.076}, {"note": "Its form is shallow in r²SCAN, and may ionise in a larger cell. Its form leaves a lasting rearrangement of the film. Its form is of a sort that in HSE06 is almost never as stable as charge +1, except in Ga-rich films with no In."}, {"note": "Its form leaves a lasting rearrangement of the film. Its form lies over another that a wider search found at its site. Its form is of a sort that in HSE06 is almost never as stable as charge +1, except in Ga-rich films with no In.", "r²SCAN": 0.079, "LAK": 0.082, "HSE06": 0.08}, {"note": "Its form is of a sort that in HSE06 is almost never as stable as charge +1, except in Ga-rich films with no In.", "r²SCAN": 0.058, "LAK": 0.06, "HSE06": 0.058}, {"note": "Its form is shallow in r²SCAN, and may ionise in a larger cell. Its form is of a sort that in HSE06 is almost never as stable as charge +1, except in Ga-rich films with no In.", "r²SCAN": 0.061, "LAK": 0.064}, {"note": "Its form is shallow in r²SCAN, and may ionise in a larger cell. Its form is of a sort that in HSE06 is almost never as stable as charge +1, except in Ga-rich films with no In.", "r²SCAN": 0.048, "LAK": 0.05, "HSE06": 0.049}, {"note": "Its form leaves a lasting rearrangement of the film. Its form lies over another that a wider search found at its site. Its form is of a sort that in HSE06 is almost never as stable as charge +1, except in Ga-rich films with no In.", "r²SCAN": 0.075, "LAK": 0.078, "HSE06": 0.076}, {"note": "Its form is shallow in r²SCAN, and may ionise in a larger cell. Its form lies over another that a wider search found at its site. Its form is of a sort that in HSE06 is almost never as stable as charge +1, except in Ga-rich films with no In.", "r²SCAN": 0.048, "LAK": 0.049, "HSE06": 0.05}, {"note": "Its form lies over another that a wider search found at its site. Its form is of a sort that in HSE06 is almost never as stable as charge +1, except in Ga-rich films with no In.", "r²SCAN": 0.054, "LAK": 0.055, "HSE06": 0.056}]}, {"quantity": "the size of ²H's C_Q at an H on metal at charge +1, in MHz", "methods_and_checks": ["Plane-wave PAW DFT in VASP 6.6.1, with the potentials In_d, Ga_d_GW, Zn, O and H, at 450 eV, in a periodic amorphous cell of about 72 metal atoms, made self-consistent at the one k-point (¼, ¼, ¼). Each run begins with a rough one in PBEsol, which in a charged cell gives a BRMIX warning, as it starts from neutral atoms. Every run is a single point at a structure that r²SCAN relaxed in our DFT code, in a cell that a learned potential had quenched. A defect's structure is a minimum from a search about one site. It needn't be the lowest there, nor its charge the stable one. The cell has one defect for about 100 O, and a uniform background cancels any charge. Its O are matched to the perfect film's by the least movement, which also names any vacant site, and a distance from the defect is from the nearest of that site and its H. r²SCAN and LAK are meta-GGAs, and HSE06 is a screened hybrid. A quadrupole coupling, as NMR sees it, is C_Q = eQV_zz/h, where V_zz is the largest principal value in size of the electric field gradient at the nucleus, with the atoms at rest and no spin. η is that tensor's asymmetry, from 0 to 1, and near 1 the sign of C_Q means little. Q is 2.85783 for ²H, −25.58 for ¹⁷O, 772 for ¹¹⁵In, 107 for ⁷¹Ga and 122 for ⁶⁷Zn, in mb (Pyykkö, Mol. Phys. 116, 1328, 2018), the last good to 8%. The cores are frozen, so their polarisation is left out. The atoms described are any H, any hydroxyl's O, the nearest metal to any H on metal and, where electrons are trapped, the nearby metal or pair of metals whose spheres gain most s electrons in r²SCAN. Beside an H, those must also match the metals that hold the electrons in our DFT code. If that leaves no O or no metal, the most changed one is added, which is that within 4 Å whose 1s level the defect moves most, up or down. In, Ga and Zn count as bonded to O within 2.65, 2.35 and 2.5 Å, and to H within 2.45, 2.2 and 2.25, and H to O within 1.3. Against PySCF's r²SCAN with all electrons in 11 small molecules, the gradients at In, Ga and Zn were on average 10 to 12% too small with the usual potentials, and 2 to 4% with semicore ones, which free the next s and p shells. With either they were about 4% too small at O, and 3% too large at H. In four cells of amorphous InGaZnO₄, semicore potentials raised In's by 10%, Ga's by 9% and Zn's by 4%. No value here is corrected for that. In five defects' cells with the usual potentials, a cutoff of 600 eV or four k-points moved an element's in r²SCAN by under 1% on average. No larger cell was tried, and no second code has repeated a film. Against seven measured couplings of Zn, Ga and O in crystalline oxides and hydroxides, r²SCAN's median miss was 20%, which misses our bar of 15%, LAK's 20% and HSE06's 18%. r²SCAN's were 20 to 26% too small at three Ga, 43% at the one Zn, and up to 17% too large at three O. With semicore potentials, which we tried afterwards, its median miss was 18%. We found none at In or H, or in a film."], "members": [{"note": "Its form leaves a lasting rearrangement of the film. Its form lies over another that a wider search found at its site."}, {"r²SCAN": 0.058, "LAK": 0.06, "HSE06": 0.061}, {"note": "Its form leaves a lasting rearrangement of the film.", "r²SCAN": 0.045}, {"LAK": 0.065, "HSE06": 0.064}, {"r²SCAN": 0.038, "LAK": 0.038, "HSE06": 0.04}, {"r²SCAN": 0.04, "LAK": 0.04}, {"r²SCAN": 0.052, "LAK": 0.055, "HSE06": 0.053}, {"note": "Its form relaxes to another structure in HSE06.", "r²SCAN": 0.036, "LAK": 0.037, "HSE06": 0.038}, {"note": "Its form leaves a lasting rearrangement of the film.", "r²SCAN": 0.07, "HSE06": 0.071}, {"note": "Its form lies over another that a wider search found at its site.", "r²SCAN": 0.048, "LAK": 0.05, "HSE06": 0.049}, {"r²SCAN": 0.05, "LAK": 0.051, "HSE06": 0.051}, {"note": "Its form leaves a lasting rearrangement of the film.", "r²SCAN": 0.073, "LAK": 0.076, "HSE06": 0.074}, {"note": "Its form leaves a lasting rearrangement of the film.", "HSE06": 0.045}, {"HSE06": 0.071}, {"LAK": 0.074}, {"r²SCAN": 0.05, "LAK": 0.052, "HSE06": 0.052}, {"r²SCAN": 0.071, "LAK": 0.074, "HSE06": 0.073}, {"r²SCAN": 0.049, "LAK": 0.051, "HSE06": 0.052}, {"r²SCAN": 0.076, "LAK": 0.079, "HSE06": 0.078}, {"LAK": 0.074, "HSE06": 0.075}, {"note": "Its form leaves a lasting rearrangement of the film.", "r²SCAN": 0.057, "LAK": 0.059, "HSE06": 0.059}, {"r²SCAN": 0.057, "LAK": 0.059, "HSE06": 0.058}, {"LAK": 0.045, "HSE06": 0.045}, {"r²SCAN": 0.071, "LAK": 0.073, "HSE06": 0.073}, {"LAK": 0.048, "HSE06": 0.048}, {"r²SCAN": 0.056, "LAK": 0.058, "HSE06": 0.058}, {"LAK": 0.071, "HSE06": 0.071}, {"note": "Its form leaves a lasting rearrangement of the film.", "r²SCAN": 0.034, "LAK": 0.036, "HSE06": 0.036}, {"r²SCAN": 0.026, "LAK": 0.027, "HSE06": 0.027}, {"r²SCAN": 0.07, "LAK": 0.073, "HSE06": 0.071}, {"r²SCAN": 0.053, "LAK": 0.054, "HSE06": 0.054}, {"r²SCAN": 0.071, "LAK": 0.074}, {"LAK": 0.044, "HSE06": 0.044}, {"r²SCAN": 0.076, "LAK": 0.08, "HSE06": 0.076}, {"r²SCAN": 0.049, "LAK": 0.05, "HSE06": 0.051}, {"r²SCAN": 0.055, "LAK": 0.058, "HSE06": 0.058}, {"note": "Its form relaxes to another structure in HSE06.", "LAK": 0.071, "HSE06": 0.071}, {"note": "Its form leaves a lasting rearrangement of the film.", "LAK": 0.048, "HSE06": 0.049}, {"note": "Its form leaves a lasting rearrangement of the film."}, {"r²SCAN": 0.053, "LAK": 0.055, "HSE06": 0.054}, {"r²SCAN": 0.06}, {"r²SCAN": 0.07, "LAK": 0.074, "HSE06": 0.071}, {"r²SCAN": 0.033, "LAK": 0.035, "HSE06": 0.034}, {"note": "Its form lies over another that a wider search found at its site.", "r²SCAN": 0.07}, {"r²SCAN": 0.068, "LAK": 0.071}, {"note": "Its form leaves a lasting rearrangement of the film. Its form lies over another that a wider search found at its site.", "r²SCAN": 0.073, "LAK": 0.075, "HSE06": 0.074}, {"r²SCAN": 0.049, "LAK": 0.051, "HSE06": 0.05}, {"r²SCAN": 0.036, "LAK": 0.038, "HSE06": 0.038}]}, {"quantity": "the size of ¹⁷O's C_Q at the most changed O within 4 Å at charge +1, in MHz", "methods_and_checks": ["Plane-wave PAW DFT in VASP 6.6.1, with the potentials In_d, Ga_d_GW, Zn, O and H, at 450 eV, in a periodic amorphous cell of about 72 metal atoms, made self-consistent at the one k-point (¼, ¼, ¼). Each run begins with a rough one in PBEsol, which in a charged cell gives a BRMIX warning, as it starts from neutral atoms. Every run is a single point at a structure that r²SCAN relaxed in our DFT code, in a cell that a learned potential had quenched. A defect's structure is a minimum from a search about one site. It needn't be the lowest there, nor its charge the stable one. The cell has one defect for about 100 O, and a uniform background cancels any charge. Its O are matched to the perfect film's by the least movement, which also names any vacant site, and a distance from the defect is from the nearest of that site and its H. r²SCAN and LAK are meta-GGAs, and HSE06 is a screened hybrid. A quadrupole coupling, as NMR sees it, is C_Q = eQV_zz/h, where V_zz is the largest principal value in size of the electric field gradient at the nucleus, with the atoms at rest and no spin. η is that tensor's asymmetry, from 0 to 1, and near 1 the sign of C_Q means little. Q is 2.85783 for ²H, −25.58 for ¹⁷O, 772 for ¹¹⁵In, 107 for ⁷¹Ga and 122 for ⁶⁷Zn, in mb (Pyykkö, Mol. Phys. 116, 1328, 2018), the last good to 8%. The cores are frozen, so their polarisation is left out. The atoms described are any H, any hydroxyl's O, the nearest metal to any H on metal and, where electrons are trapped, the nearby metal or pair of metals whose spheres gain most s electrons in r²SCAN. Beside an H, those must also match the metals that hold the electrons in our DFT code. If that leaves no O or no metal, the most changed one is added, which is that within 4 Å whose 1s level the defect moves most, up or down. In, Ga and Zn count as bonded to O within 2.65, 2.35 and 2.5 Å, and to H within 2.45, 2.2 and 2.25, and H to O within 1.3. Against PySCF's r²SCAN with all electrons in 11 small molecules, the gradients at In, Ga and Zn were on average 10 to 12% too small with the usual potentials, and 2 to 4% with semicore ones, which free the next s and p shells. With either they were about 4% too small at O, and 3% too large at H. In four cells of amorphous InGaZnO₄, semicore potentials raised In's by 10%, Ga's by 9% and Zn's by 4%. No value here is corrected for that. In five defects' cells with the usual potentials, a cutoff of 600 eV or four k-points moved an element's in r²SCAN by under 1% on average. No larger cell was tried, and no second code has repeated a film. Against seven measured couplings of Zn, Ga and O in crystalline oxides and hydroxides, r²SCAN's median miss was 20%, which misses our bar of 15%, LAK's 20% and HSE06's 18%. r²SCAN's were 20 to 26% too small at three Ga, 43% at the one Zn, and up to 17% too large at three O. With semicore potentials, which we tried afterwards, its median miss was 18%. We found none at In or H, or in a film."], "members": [{"note": "Its form leaves a lasting rearrangement of the film. Its form lies over another that a wider search found at its site."}, {"r²SCAN": 1.59, "LAK": 1.56, "HSE06": 1.65}, {"member": "cell 1, site 81, O 135 (InGaZn)", "note": "Its form leaves a lasting rearrangement of the film.", "LAK": 4.37, "HSE06": 4.9}, {"member": "cell 1, site 94, O 136 (In2Ga)", "r²SCAN": 5.27, "LAK": 4.99, "HSE06": 5.37}, {"member": "cell 1, site 97, O 103 (In2GaZn)", "r²SCAN": 1.94, "LAK": 1.81, "HSE06": 2.07}, {"member": "cell 1, site 98, O 162 (In2GaZn)", "r²SCAN": 2.06, "LAK": 1.95, "HSE06": 2.15}, {"member": "cell 2, site 100, O 139 (In2Zn2)", "r²SCAN": 2.27, "LAK": 2.14, "HSE06": 2.37}, {"member": "cell 2, site 134, O 144 (In2GaZn)", "note": "Its form relaxes to another structure in HSE06.", "r²SCAN": 2.9, "LAK": 2.73, "HSE06": 3.06}, {"member": "cell 2, site 136, O 92 (GaZn2)", "note": "Its form leaves a lasting rearrangement of the film.", "r²SCAN": 3.64, "LAK": 3.32, "HSE06": 3.83}, {"member": "cell 2, site 148, O 146 (InZn3)", "note": "Its form lies over another that a wider search found at its site.", "r²SCAN": 1.76, "LAK": 1.7, "HSE06": 1.82}, {"member": "cell 2, site 164, O 127 (In3)", "r²SCAN": 5.9, "LAK": 5.41, "HSE06": 6.2}, {"note": "Its form leaves a lasting rearrangement of the film.", "r²SCAN": 2.35, "LAK": 2.21, "HSE06": 2.47}, {"member": "cell 3, site 110, O 127 (GaZn2)", "note": "Its form leaves a lasting rearrangement of the film.", "LAK": 3.98, "HSE06": 4.46}, {"member": "cell 3, site 119, O 95 (InGa2Zn)", "r²SCAN": 2.91, "LAK": 2.8, "HSE06": 2.99}, {"r²SCAN": 1.55, "LAK": 1.36, "HSE06": 1.71}, {"member": "cell 3, site 151, O 136 (In3Zn)", "r²SCAN": 3.32, "LAK": 3.15, "HSE06": 3.49}, {"member": "cell 3, site 72, O 80 (InZn2)", "r²SCAN": 4.03, "LAK": 3.82, "HSE06": 4.17}, {"member": "cell 3, site 99, O 159 (In3Zn)", "r²SCAN": 3.15, "LAK": 2.85, "HSE06": 3.41}, {"member": "cell 4, site 102, O 115 (In2Zn2)", "r²SCAN": 1.07, "LAK": 0.96, "HSE06": 1.2}, {"member": "cell 4, site 130, O 91 (In3Ga)", "r²SCAN": 4.38, "LAK": 4.08}, {"member": "cell 4, site 136, O 132 (InGa2Zn)", "note": "Its form leaves a lasting rearrangement of the film.", "r²SCAN": 3.32, "LAK": 3.2, "HSE06": 3.42}, {"member": "cell 4, site 162, O 78 (InGaZn)", "r²SCAN": 5.25, "LAK": 4.94, "HSE06": 5.4}, {"member": "cell 4, site 73, O 163 (In2Ga2)", "r²SCAN": 3.59, "LAK": 3.34, "HSE06": 3.81}, {"member": "cell 4, site 92, O 146 (In2Ga2)", "r²SCAN": 2.6, "LAK": 2.42, "HSE06": 2.76}, {"member": "cell 5, site 102, O 100 (InGaZn)", "r²SCAN": 4.61, "LAK": 4.34, "HSE06": 4.78}, {"r²SCAN": 5.98, "LAK": 5.61, "HSE06": 6.21}, {"member": "cell 5, site 159, O 128 (InGaZn2)", "r²SCAN": 2.33, "LAK": 2.22, "HSE06": 2.44}, {"member": "cell 5, site 89, O 137 (In2Zn)", "note": "Its form leaves a lasting rearrangement of the film.", "r²SCAN": 3.36, "LAK": 3.05, "HSE06": 3.58}, {"member": "cell 5, site 92, O 76 (InGa2)", "r²SCAN": 6.33, "LAK": 5.97, "HSE06": 6.53}, {"member": "cell 5, site 96, O 144 (In2GaZn)", "r²SCAN": 2.1, "LAK": 2.03, "HSE06": 2.19}, {"member": "cell 6, site 119, O 166 (In2GaZn)", "r²SCAN": 4.0, "LAK": 3.88, "HSE06": 4.07}, {"member": "cell 6, site 131, O 87 (InGa2)", "r²SCAN": 5.22, "LAK": 4.91, "HSE06": 5.4}, {"member": "cell 6, site 132, O 86 (GaZn2)", "r²SCAN": 4.75, "LAK": 4.5, "HSE06": 4.83}, {"member": "cell 6, site 161, O 95 (In2Ga)", "r²SCAN": 6.3, "LAK": 5.93, "HSE06": 6.55}, {"member": "cell 6, site 166, O 130 (InGaZn)", "r²SCAN": 4.87, "LAK": 4.56, "HSE06": 5.06}, {"r²SCAN": 1.97, "LAK": 1.91, "HSE06": 1.98}, {"member": "cell 7, site 105, O 149 (InGaZn2)", "note": "Its form relaxes to another structure in HSE06.", "r²SCAN": 1.51, "LAK": 1.44, "HSE06": 1.54}, {"note": "Its form leaves a lasting rearrangement of the film.", "LAK": 3.33, "HSE06": 3.74}, {"note": "Its form leaves a lasting rearrangement of the film."}, {"member": "cell 7, site 126, O 122 (InGa2)", "r²SCAN": 6.89, "LAK": 6.51, "HSE06": 7.1}, {"member": "cell 7, site 153, O 148 (InZn2)", "r²SCAN": 3.84, "LAK": 3.55}, {"r²SCAN": 2.01, "LAK": 1.91, "HSE06": 2.13}, {"note": "Its form lies over another that a wider search found at its site."}, {"member": "cell 8, site 121, O 75 (In2Zn2)", "r²SCAN": 2.31, "LAK": 2.32, "HSE06": 2.23}, {"member": "cell 8, site 126, O 87 (In2Ga)", "note": "Its form leaves a lasting rearrangement of the film. Its form lies over another that a wider search found at its site.", "LAK": 4.64, "HSE06": 5.25}, {"member": "cell 8, site 155, O 115 (In3Zn)", "r²SCAN": 1.44, "LAK": 1.39, "HSE06": 1.53}, {"member": "cell 8, site 160, O 103 (InZn3)", "r²SCAN": 1.77, "LAK": 1.62, "HSE06": 1.9}]}, {"quantity": "the size of ¹⁷O's C_Q at the most changed O within 4 Å at charge −1 (with two electrons trapped on metals), in MHz", "methods_and_checks": ["Plane-wave PAW DFT in VASP 6.6.1, with the potentials In_d, Ga_d_GW, Zn, O and H, at 450 eV, in a periodic amorphous cell of about 72 metal atoms, made self-consistent at the one k-point (¼, ¼, ¼). Each run begins with a rough one in PBEsol, which in a charged cell gives a BRMIX warning, as it starts from neutral atoms. Every run is a single point at a structure that r²SCAN relaxed in our DFT code, in a cell that a learned potential had quenched. A defect's structure is a minimum from a search about one site. It needn't be the lowest there, nor its charge the stable one. The cell has one defect for about 100 O, and a uniform background cancels any charge. Its O are matched to the perfect film's by the least movement, which also names any vacant site, and a distance from the defect is from the nearest of that site and its H. r²SCAN and LAK are meta-GGAs, and HSE06 is a screened hybrid. A quadrupole coupling, as NMR sees it, is C_Q = eQV_zz/h, where V_zz is the largest principal value in size of the electric field gradient at the nucleus, with the atoms at rest and no spin. η is that tensor's asymmetry, from 0 to 1, and near 1 the sign of C_Q means little. Q is 2.85783 for ²H, −25.58 for ¹⁷O, 772 for ¹¹⁵In, 107 for ⁷¹Ga and 122 for ⁶⁷Zn, in mb (Pyykkö, Mol. Phys. 116, 1328, 2018), the last good to 8%. The cores are frozen, so their polarisation is left out. The atoms described are any H, any hydroxyl's O, the nearest metal to any H on metal and, where electrons are trapped, the nearby metal or pair of metals whose spheres gain most s electrons in r²SCAN. Beside an H, those must also match the metals that hold the electrons in our DFT code. If that leaves no O or no metal, the most changed one is added, which is that within 4 Å whose 1s level the defect moves most, up or down. In, Ga and Zn count as bonded to O within 2.65, 2.35 and 2.5 Å, and to H within 2.45, 2.2 and 2.25, and H to O within 1.3. Against PySCF's r²SCAN with all electrons in 11 small molecules, the gradients at In, Ga and Zn were on average 10 to 12% too small with the usual potentials, and 2 to 4% with semicore ones, which free the next s and p shells. With either they were about 4% too small at O, and 3% too large at H. In four cells of amorphous InGaZnO₄, semicore potentials raised In's by 10%, Ga's by 9% and Zn's by 4%. No value here is corrected for that. In five defects' cells with the usual potentials, a cutoff of 600 eV or four k-points moved an element's in r²SCAN by under 1% on average. No larger cell was tried, and no second code has repeated a film. Against seven measured couplings of Zn, Ga and O in crystalline oxides and hydroxides, r²SCAN's median miss was 20%, which misses our bar of 15%, LAK's 20% and HSE06's 18%. r²SCAN's were 20 to 26% too small at three Ga, 43% at the one Zn, and up to 17% too large at three O. With semicore potentials, which we tried afterwards, its median miss was 18%. We found none at In or H, or in a film."], "members": [{"note": "Its form leaves a lasting rearrangement of the film. Its form lies over another that a wider search found at its site. Its form is of a sort that in HSE06 is almost never as stable as charge +1, except in Ga-rich films with no In.", "r²SCAN": 3.28, "LAK": 3.19, "HSE06": 3.41}, {"note": "Its form is shallow in r²SCAN, and may ionise in a larger cell. Its form is of a sort that in HSE06 is almost never as stable as charge +1, except in Ga-rich films with no In.", "r²SCAN": 5.82, "LAK": 5.49, "HSE06": 6.0}, {"note": "Its form is shallow in r²SCAN, and may ionise in a larger cell. Its form lies over another that a wider search found at its site. Its form is of a sort that in HSE06 is almost never as stable as charge +1, except in Ga-rich films with no In.", "r²SCAN": 1.7, "LAK": 1.62, "HSE06": 1.78}, {"note": "Its form is shallow in r²SCAN, and may ionise in a larger cell. Its form is of a sort that in HSE06 is almost never as stable as charge +1, except in Ga-rich films with no In.", "r²SCAN": 5.44, "LAK": 5.05, "HSE06": 5.71}, {"member": "cell 1, site 81, O 99 (In2Ga)", "note": "Its form lies over another that a wider search found at its site. Its form is of a sort that in HSE06 is almost never as stable as charge +1, except in Ga-rich films with no In.", "r²SCAN": 4.79, "LAK": 4.43, "HSE06": 5.05}, {"member": "cell 1, site 81, from a later search, O 155 (In2Zn2)", "note": "Its form lies over another that a wider search found at its site. Its form is of a sort that in HSE06 is almost never as stable as charge +1, except in Ga-rich films with no In.", "r²SCAN": 2.29, "LAK": 2.19, "HSE06": 2.36}, {"member": "cell 1, site 94, O 139 (In3Zn)", "note": "Its form is shallow in r²SCAN, and may ionise in a larger cell. Its form lies over another that a wider search found at its site. Its form is of a sort that in HSE06 is almost never as stable as charge +1, except in Ga-rich films with no In.", "r²SCAN": 4.65, "LAK": 4.4, "HSE06": 4.87}, {"member": "cell 1, site 94, from a later search, O 94 (InGaZn2)", "note": "Its form is shallow in r²SCAN, and may ionise in a larger cell. Its form lies over another that a wider search found at its site. Its form is of a sort that in HSE06 is almost never as stable as charge +1, except in Ga-rich films with no In.", "r²SCAN": 2.96, "LAK": 2.81, "HSE06": 3.07}, {"member": "cell 1, site 97, O 128 (Ga2Zn)", "note": "Its form is shallow in r²SCAN, and may ionise in a larger cell. Its form leaves a lasting rearrangement of the film. Its form lies over another that a wider search found at its site. Its form is of a sort that in HSE06 is almost never as stable as charge +1, except in Ga-rich films with no In.", "r²SCAN": 3.95, "LAK": 3.7}, {"member": "cell 1, site 97, from a later search, O 128 (Ga2Zn)", "note": "Its form is shallow in r²SCAN, and may ionise in a larger cell. Its form lies over another that a wider search found at its site. Its form is of a sort that in HSE06 is almost never as stable as charge +1, except in Ga-rich films with no In.", "r²SCAN": 4.88, "HSE06": 5.07}, {"member": "cell 1, site 97, from a still later search, O 146 (InGaZn)", "note": "Its form is shallow in r²SCAN, and may ionise in a larger cell. Its form leaves a lasting rearrangement of the film. Its form lies over another that a wider search found at its site. Its form is of a sort that in HSE06 is almost never as stable as charge +1, except in Ga-rich films with no In.", "LAK": 4.13, "HSE06": 4.77}, {"member": "cell 1, site 98, O 158 (Ga2)", "note": "Its form is shallow in r²SCAN, and may ionise in a larger cell. Its form lies over another that a wider search found at its site. Its form is of a sort that in HSE06 is almost never as stable as charge +1, except in Ga-rich films with no In.", "r²SCAN": 5.47, "LAK": 5.22, "HSE06": 5.72}, {"member": "cell 1, site 98, from a later search, O 165 (InGaZn2)", "note": "Its form is shallow in r²SCAN, and may ionise in a larger cell. Its form is of a sort that in HSE06 is almost never as stable as charge +1, except in Ga-rich films with no In.", "r²SCAN": 1.5, "LAK": 1.39, "HSE06": 1.59}, {"member": "cell 2, site 100, O 143 (In2Ga)", "note": "Its form is shallow in r²SCAN, and may ionise in a larger cell. Its form is of a sort that in HSE06 is almost never as stable as charge +1, except in Ga-rich films with no In.", "r²SCAN": 3.69, "LAK": 3.42, "HSE06": 3.83}, {"note": "Its form is shallow in r²SCAN, and may ionise in a larger cell. Its form leaves a lasting rearrangement of the film. Its form lies over another that a wider search found at its site. Its form is of a sort that in HSE06 is almost never as stable as charge +1, except in Ga-rich films with no In.", "r²SCAN": 3.5, "LAK": 3.23, "HSE06": 3.7}, {"note": "Its form leaves a lasting rearrangement of the film. Its form lies over another that a wider search found at its site. Its form is of a sort that in HSE06 is almost never as stable as charge +1, except in Ga-rich films with no In.", "r²SCAN": 2.14, "LAK": 1.97, "HSE06": 2.3}, {"member": "cell 2, site 136, from a later search, O 152 (Ga2)", "note": "Its form is of a sort that in HSE06 is almost never as stable as charge +1, except in Ga-rich films with no In.", "LAK": 4.41, "HSE06": 4.92}, {"member": "cell 2, site 148, O 135 (Ga2Zn)", "note": "Its form is shallow in r²SCAN, and may ionise in a larger cell. Its form is of a sort that in HSE06 is almost never as stable as charge +1, except in Ga-rich films with no In.", "r²SCAN": 5.27, "LAK": 4.97, "HSE06": 5.41}, {"member": "cell 2, site 164, O 138 (GaZn2)", "note": "Its form lies over another that a wider search found at its site. Its form is of a sort that in HSE06 is almost never as stable as charge +1, except in Ga-rich films with no In.", "r²SCAN": 4.47, "LAK": 4.25, "HSE06": 4.58}, {"member": "cell 2, site 83, O 103 (InGaZn)", "note": "Its form is shallow in r²SCAN, and may ionise in a larger cell. Its form lies over another that a wider search found at its site. Its form is of a sort that in HSE06 is almost never as stable as charge +1, except in Ga-rich films with no In.", "LAK": 4.19, "HSE06": 4.74}, {"member": "cell 3, site 110, O 154 (InGa)", "note": "Its form is shallow in r²SCAN, and may ionise in a larger cell. Its form leaves a lasting rearrangement of the film. Its form lies over another that a wider search found at its site. Its form is of a sort that in HSE06 is almost never as stable as charge +1, except in Ga-rich films with no In.", "r²SCAN": 5.48, "LAK": 5.07, "HSE06": 5.7}, {"member": "cell 3, site 119, O 122 (Ga2Zn)", "note": "Its form is of a sort that in HSE06 is almost never as stable as charge +1, except in Ga-rich films with no In.", "r²SCAN": 5.68, "LAK": 5.39, "HSE06": 5.88}, {"note": "Its form leaves a lasting rearrangement of the film. Its form lies over another that a wider search found at its site. Its form is of a sort that in HSE06 is almost never as stable as charge +1, except in Ga-rich films with no In.", "r²SCAN": 2.04, "LAK": 1.95, "HSE06": 2.02}, {"member": "cell 3, site 151, O 136 (In2Zn)", "note": "Its form is of a sort that in HSE06 is almost never as stable as charge +1, except in Ga-rich films with no In.", "r²SCAN": 4.1, "LAK": 3.84, "HSE06": 4.32}, {"member": "cell 3, site 72, O 80 (InZn3)", "note": "Its form is of a sort that in HSE06 is almost never as stable as charge +1, except in Ga-rich films with no In.", "r²SCAN": 2.24, "LAK": 2.17, "HSE06": 2.34}, {"note": "Its form lies over another that a wider search found at its site. Its form is of a sort that in HSE06 is almost never as stable as charge +1, except in Ga-rich films with no In.", "r²SCAN": 4.47, "LAK": 4.16, "HSE06": 4.67}, {"member": "cell 3, site 99, from a later search, O 161 (InGaZn2)", "note": "Its form lies over another that a wider search found at its site. Its form is of a sort that in HSE06 is almost never as stable as charge +1, except in Ga-rich films with no In.", "r²SCAN": 1.22, "LAK": 1.13, "HSE06": 1.24}, {"member": "cell 4, site 102, O 99 (Ga2Zn2)", "note": "Its form lies over another that a wider search found at its site. Its form is of a sort that in HSE06 is almost never as stable as charge +1, except in Ga-rich films with no In.", "r²SCAN": 3.48, "LAK": 3.23, "HSE06": 3.61}, {"note": "Its form is shallow in r²SCAN, and may ionise in a larger cell. Its form lies over another that a wider search found at its site. Its form is of a sort that in HSE06 is almost never as stable as charge +1, except in Ga-rich films with no In.", "r²SCAN": 3.24, "LAK": 3.16, "HSE06": 3.77}, {"member": "cell 4, site 130, from a later search, O 96 (Ga2Zn2)", "note": "Its form is shallow in r²SCAN, and may ionise in a larger cell. Its form lies over another that a wider search found at its site. Its form is of a sort that in HSE06 is almost never as stable as charge +1, except in Ga-rich films with no In.", "r²SCAN": 2.24, "LAK": 2.08, "HSE06": 2.35}, {"member": "cell 4, site 136, O 105 (In3)", "note": "Its form lies over another that a wider search found at its site. Its form is of a sort that in HSE06 is almost never as stable as charge +1, except in Ga-rich films with no In.", "LAK": 4.7, "HSE06": 5.14}, {"member": "cell 4, site 162, O 112 (InGa2)", "note": "Its form lies over another that a wider search found at its site. Its form is of a sort that in HSE06 is almost never as stable as charge +1, except in Ga-rich films with no In. Its form relaxes to another structure in HSE06.", "r²SCAN": 2.85, "LAK": 2.73, "HSE06": 2.95}, {"member": "cell 4, site 162, from a later search, O 78 (InGaZn)", "note": "Its form is shallow in r²SCAN, and may ionise in a larger cell. Its form lies over another that a wider search found at its site. Its form is of a sort that in HSE06 is almost never as stable as charge +1, except in Ga-rich films with no In.", "r²SCAN": 4.79, "LAK": 4.56, "HSE06": 4.98}, {"member": "cell 4, site 73, O 163 (In2Ga)", "note": "Its form is shallow in r²SCAN, and may ionise in a larger cell. Its form lies over another that a wider search found at its site. Its form is of a sort that in HSE06 is almost never as stable as charge +1, except in Ga-rich films with no In.", "r²SCAN": 4.83, "LAK": 4.41, "HSE06": 5.11}, {"member": "cell 4, site 92, O 130 (In2Ga)", "note": "Its form lies over another that a wider search found at its site. Its form is of a sort that in HSE06 is almost never as stable as charge +1, except in Ga-rich films with no In.", "r²SCAN": 3.78, "LAK": 3.61, "HSE06": 3.93}, {"member": "cell 4, site 92, from a later search, O 144 (In2GaZn)", "note": "Its form is shallow in r²SCAN, and may ionise in a larger cell. Its form is of a sort that in HSE06 is almost never as stable as charge +1, except in Ga-rich films with no In.", "r²SCAN": 2.95, "LAK": 2.79, "HSE06": 3.2}, {"member": "cell 5, site 102, O 128 (In2Zn2)", "note": "Its form lies over another that a wider search found at its site. Its form is of a sort that in HSE06 is almost never as stable as charge +1, except in Ga-rich films with no In.", "r²SCAN": 4.35, "LAK": 4.14, "HSE06": 4.62}, {"member": "cell 5, site 102, from a later search, O 81 (InZn3)", "note": "Its form is shallow in r²SCAN, and may ionise in a larger cell. Its form lies over another that a wider search found at its site. Its form is of a sort that in HSE06 is almost never as stable as charge +1, except in Ga-rich films with no In.", "r²SCAN": 3.03, "LAK": 2.81, "HSE06": 3.15}, {"member": "cell 5, site 152, O 146 (In2Ga)", "note": "Its form is shallow in r²SCAN, and may ionise in a larger cell. Its form is of a sort that in HSE06 is almost never as stable as charge +1, except in Ga-rich films with no In.", "r²SCAN": 4.92, "LAK": 4.6, "HSE06": 5.16}, {"member": "cell 5, site 159, O 151 (Ga2Zn)", "note": "Its form is shallow in r²SCAN, and may ionise in a larger cell. Its form is of a sort that in HSE06 is almost never as stable as charge +1, except in Ga-rich films with no In.", "r²SCAN": 4.08, "LAK": 3.87, "HSE06": 4.27}, {"member": "cell 5, site 89, O 81 (InZn3)", "note": "Its form leaves a lasting rearrangement of the film. Its form is of a sort that in HSE06 is almost never as stable as charge +1, except in Ga-rich films with no In.", "LAK": 3.81, "HSE06": 4.19}, {"member": "cell 5, site 92, O 146 (In2Ga)", "note": "Its form lies over another that a wider search found at its site. Its form is of a sort that in HSE06 is almost never as stable as charge +1, except in Ga-rich films with no In.", "r²SCAN": 5.13, "LAK": 4.73, "HSE06": 5.38}, {"member": "cell 5, site 92, from a later search, O 146 (In2Ga)", "note": "Its form is shallow in r²SCAN, and may ionise in a larger cell. Its form lies over another that a wider search found at its site. Its form is of a sort that in HSE06 is almost never as stable as charge +1, except in Ga-rich films with no In.", "r²SCAN": 4.51, "LAK": 4.11, "HSE06": 4.8}, {"member": "cell 5, site 96, O 144 (In2GaZn)", "note": "Its form lies over another that a wider search found at its site. Its form is of a sort that in HSE06 is almost never as stable as charge +1, except in Ga-rich films with no In.", "r²SCAN": 2.54, "LAK": 2.45, "HSE06": 2.63}, {"member": "cell 6, site 119, O 91 (InGaZn2)", "note": "Its form is shallow in r²SCAN, and may ionise in a larger cell. Its form is of a sort that in HSE06 is almost never as stable as charge +1, except in Ga-rich films with no In.", "r²SCAN": 3.31, "LAK": 3.28}, {"member": "cell 6, site 131, O 100 (GaZn2)", "note": "Its form is shallow in r²SCAN, and may ionise in a larger cell. Its form lies over another that a wider search found at its site. Its form is of a sort that in HSE06 is almost never as stable as charge +1, except in Ga-rich films with no In.", "r²SCAN": 3.72, "LAK": 3.42, "HSE06": 3.92}, {"member": "cell 6, site 132, O 153 (InZn3)", "note": "Its form is shallow in r²SCAN, and may ionise in a larger cell. Its form lies over another that a wider search found at its site. Its form is of a sort that in HSE06 is almost never as stable as charge +1, except in Ga-rich films with no In.", "r²SCAN": 2.4, "LAK": 2.34, "HSE06": 2.59}, {"member": "cell 6, site 132, from a later search, O 86 (GaZn2)", "note": "Its form is of a sort that in HSE06 is almost never as stable as charge +1, except in Ga-rich films with no In.", "r²SCAN": 3.73, "LAK": 3.6, "HSE06": 3.84}, {"member": "cell 6, site 161, O 125 (InGaZn)", "note": "Its form lies over another that a wider search found at its site. Its form is of a sort that in HSE06 is almost never as stable as charge +1, except in Ga-rich films with no In.", "r²SCAN": 4.01, "LAK": 3.74, "HSE06": 4.14}, {"member": "cell 6, site 73, O 163 (InZn3)", "note": "Its form lies over another that a wider search found at its site. Its form is of a sort that in HSE06 is almost never as stable as charge +1, except in Ga-rich films with no In.", "r²SCAN": 3.52, "LAK": 3.32, "HSE06": 3.71}, {"member": "cell 6, site 73, from a later search, O 84 (InGaZn)", "note": "Its form is shallow in r²SCAN, and may ionise in a larger cell. Its form lies over another that a wider search found at its site. Its form is of a sort that in HSE06 is almost never as stable as charge +1, except in Ga-rich films with no In.", "r²SCAN": 6.01, "LAK": 5.61, "HSE06": 6.24}, {"member": "cell 7, site 105, O 109 (GaZn3)", "note": "Its form lies over another that a wider search found at its site. Its form is of a sort that in HSE06 is almost never as stable as charge +1, except in Ga-rich films with no In.", "r²SCAN": 1.81, "LAK": 1.71, "HSE06": 1.88}, {"note": "Its form is shallow in r²SCAN, and may ionise in a larger cell. Its form is of a sort that in HSE06 is almost never as stable as charge +1, except in Ga-rich films with no In. Its form relaxes to another structure in HSE06.", "r²SCAN": 2.68, "LAK": 2.52, "HSE06": 2.84}, {"note": "Its form is shallow in r²SCAN, and may ionise in a larger cell. Its form lies over another that a wider search found at its site. Its form is of a sort that in HSE06 is almost never as stable as charge +1, except in Ga-rich films with no In.", "r²SCAN": 2.32, "LAK": 2.28, "HSE06": 2.54}, {"note": "Its form is of a sort that in HSE06 is almost never as stable as charge +1, except in Ga-rich films with no In.", "r²SCAN": 4.03, "HSE06": 4.21}, {"member": "cell 7, site 126, O 137 (InZn2)", "note": "Its form leaves a lasting rearrangement of the film. Its form lies over another that a wider search found at its site. Its form is of a sort that in HSE06 is almost never as stable as charge +1, except in Ga-rich films with no In.", "r²SCAN": 5.62, "LAK": 5.28, "HSE06": 5.77}, {"note": "Its form is shallow in r²SCAN, and may ionise in a larger cell. Its form lies over another that a wider search found at its site. Its form is of a sort that in HSE06 is almost never as stable as charge +1, except in Ga-rich films with no In.", "r²SCAN": 4.6, "LAK": 4.31, "HSE06": 5.0}, {"member": "cell 7, site 153, O 148 (InZn3)", "note": "Its form is shallow in r²SCAN, and may ionise in a larger cell. Its form leaves a lasting rearrangement of the film. Its form is of a sort that in HSE06 is almost never as stable as charge +1, except in Ga-rich films with no In.", "r²SCAN": 3.0, "LAK": 2.83, "HSE06": 3.11}, {"note": "Its form is shallow in r²SCAN, and may ionise in a larger cell. Its form leaves a lasting rearrangement of the film. Its form is of a sort that in HSE06 is almost never as stable as charge +1, except in Ga-rich films with no In."}, {"note": "Its form leaves a lasting rearrangement of the film. Its form lies over another that a wider search found at its site. Its form is of a sort that in HSE06 is almost never as stable as charge +1, except in Ga-rich films with no In.", "r²SCAN": 6.32, "LAK": 5.92, "HSE06": 6.53}, {"note": "Its form is of a sort that in HSE06 is almost never as stable as charge +1, except in Ga-rich films with no In.", "r²SCAN": 3.05, "LAK": 2.9, "HSE06": 3.17}, {"member": "cell 8, site 121, O 75 (In2Zn2)", "note": "Its form is shallow in r²SCAN, and may ionise in a larger cell. Its form is of a sort that in HSE06 is almost never as stable as charge +1, except in Ga-rich films with no In.", "r²SCAN": 2.97, "LAK": 2.88, "HSE06": 2.94}, {"member": "cell 8, site 126, O 144 (GaZn2)", "note": "Its form is shallow in r²SCAN, and may ionise in a larger cell. Its form is of a sort that in HSE06 is almost never as stable as charge +1, except in Ga-rich films with no In.", "LAK": 4.21, "HSE06": 4.71}, {"member": "cell 8, site 155, O 96 (In2Zn)", "note": "Its form leaves a lasting rearrangement of the film. Its form lies over another that a wider search found at its site. Its form is of a sort that in HSE06 is almost never as stable as charge +1, except in Ga-rich films with no In.", "r²SCAN": 2.29, "LAK": 2.17, "HSE06": 2.46}, {"member": "cell 8, site 155, from a later search, O 108 (In2Zn2)", "note": "Its form is shallow in r²SCAN, and may ionise in a larger cell. Its form lies over another that a wider search found at its site. Its form is of a sort that in HSE06 is almost never as stable as charge +1, except in Ga-rich films with no In.", "r²SCAN": 3.37, "LAK": 3.12, "HSE06": 3.64}, {"member": "cell 8, site 160, O 165 (In2Ga)", "note": "Its form lies over another that a wider search found at its site. Its form is of a sort that in HSE06 is almost never as stable as charge +1, except in Ga-rich films with no In.", "r²SCAN": 3.12, "LAK": 3.03, "HSE06": 3.24}]}, {"quantity": "the size of ⁶⁷Zn's C_Q at the nearest metal to an H on metal at charge +1, in MHz", "methods_and_checks": ["Plane-wave PAW DFT in VASP 6.6.1, with the potentials In_d, Ga_d_GW, Zn, O and H, at 450 eV, in a periodic amorphous cell of about 72 metal atoms, made self-consistent at the one k-point (¼, ¼, ¼). Each run begins with a rough one in PBEsol, which in a charged cell gives a BRMIX warning, as it starts from neutral atoms. Every run is a single point at a structure that r²SCAN relaxed in our DFT code, in a cell that a learned potential had quenched. A defect's structure is a minimum from a search about one site. It needn't be the lowest there, nor its charge the stable one. The cell has one defect for about 100 O, and a uniform background cancels any charge. Its O are matched to the perfect film's by the least movement, which also names any vacant site, and a distance from the defect is from the nearest of that site and its H. r²SCAN and LAK are meta-GGAs, and HSE06 is a screened hybrid. A quadrupole coupling, as NMR sees it, is C_Q = eQV_zz/h, where V_zz is the largest principal value in size of the electric field gradient at the nucleus, with the atoms at rest and no spin. η is that tensor's asymmetry, from 0 to 1, and near 1 the sign of C_Q means little. Q is 2.85783 for ²H, −25.58 for ¹⁷O, 772 for ¹¹⁵In, 107 for ⁷¹Ga and 122 for ⁶⁷Zn, in mb (Pyykkö, Mol. Phys. 116, 1328, 2018), the last good to 8%. The cores are frozen, so their polarisation is left out. The atoms described are any H, any hydroxyl's O, the nearest metal to any H on metal and, where electrons are trapped, the nearby metal or pair of metals whose spheres gain most s electrons in r²SCAN. Beside an H, those must also match the metals that hold the electrons in our DFT code. If that leaves no O or no metal, the most changed one is added, which is that within 4 Å whose 1s level the defect moves most, up or down. In, Ga and Zn count as bonded to O within 2.65, 2.35 and 2.5 Å, and to H within 2.45, 2.2 and 2.25, and H to O within 1.3. Against PySCF's r²SCAN with all electrons in 11 small molecules, the gradients at In, Ga and Zn were on average 10 to 12% too small with the usual potentials, and 2 to 4% with semicore ones, which free the next s and p shells. With either they were about 4% too small at O, and 3% too large at H. In four cells of amorphous InGaZnO₄, semicore potentials raised In's by 10%, Ga's by 9% and Zn's by 4%. No value here is corrected for that. In five defects' cells with the usual potentials, a cutoff of 600 eV or four k-points moved an element's in r²SCAN by under 1% on average. No larger cell was tried, and no second code has repeated a film. Against seven measured couplings of Zn, Ga and O in crystalline oxides and hydroxides, r²SCAN's median miss was 20%, which misses our bar of 15%, LAK's 20% and HSE06's 18%. r²SCAN's were 20 to 26% too small at three Ga, 43% at the one Zn, and up to 17% too large at three O. With semicore potentials, which we tried afterwards, its median miss was 18%. We found none at In or H, or in a film."], "members": [{"note": "Its form leaves a lasting rearrangement of the film. Its form lies over another that a wider search found at its site."}, {"member": "cell 1, site 77, Zn 69 (3 O and 1 H)", "r²SCAN": 27.7, "LAK": 27.9, "HSE06": 28.7}, {"member": "cell 1, site 98, Zn 59 (3 O and 1 H)", "r²SCAN": 19.5, "LAK": 19.6, "HSE06": 19.6}, {"member": "cell 2, site 134, Zn 54 (4 O and 1 H)", "note": "Its form relaxes to another structure in HSE06.", "r²SCAN": 24.1, "LAK": 24.9, "HSE06": 24.9}, {"member": "cell 2, site 136, Zn 71 (2 O and 1 H)", "note": "Its form leaves a lasting rearrangement of the film.", "r²SCAN": 53.9, "LAK": 54.3, "HSE06": 54.5}, {"member": "cell 3, site 151, Zn 48 (3 O and 1 H)", "r²SCAN": 20.7, "HSE06": 21.1}, {"member": "cell 3, site 99, Zn 53 (3 O and 1 H)", "r²SCAN": 21.6, "LAK": 22.0, "HSE06": 21.8}, {"member": "cell 4, site 130, Zn 70 (4 O and 1 H)", "r²SCAN": 7.8, "LAK": 8.1, "HSE06": 8.4}, {"member": "cell 4, site 92, Zn 64 (3 O and 1 H)", "LAK": 20.9, "HSE06": 21.6}, {"member": "cell 5, site 102, Zn 52 (3 O and 1 H)", "r²SCAN": 21.2, "LAK": 21.4, "HSE06": 22.0}, {"member": "cell 5, site 89, Zn 56 (4 O and 1 H)", "note": "Its form leaves a lasting rearrangement of the film.", "r²SCAN": 18.0, "LAK": 18.3, "HSE06": 18.1}, {"member": "cell 6, site 119, Zn 52 (3 O and 1 H)", "r²SCAN": 14.0, "LAK": 14.2, "HSE06": 14.8}, {"member": "cell 6, site 131, Zn 59 (3 O and 1 H)", "r²SCAN": 18.3, "LAK": 18.4, "HSE06": 19.2}, {"member": "cell 6, site 132, Zn 71 (3 O and 1 H)", "r²SCAN": 13.7, "LAK": 14.2, "HSE06": 14.9}, {"member": "cell 6, site 166, Zn 48 (3 O and 1 H)", "r²SCAN": 23.1, "LAK": 23.1, "HSE06": 23.3}, {"note": "Its form leaves a lasting rearrangement of the film.", "r²SCAN": 13.1, "LAK": 13.6, "HSE06": 13.6}, {"member": "cell 8, site 160, Zn 50 (3 O and 1 H)", "r²SCAN": 28.4, "LAK": 28.9, "HSE06": 29.3}]}, {"quantity": "the size of ⁶⁷Zn's C_Q at a metal with a share of the trapped electrons at charge −1 (with two electrons trapped on metals), in MHz", "methods_and_checks": ["Plane-wave PAW DFT in VASP 6.6.1, with the potentials In_d, Ga_d_GW, Zn, O and H, at 450 eV, in a periodic amorphous cell of about 72 metal atoms, made self-consistent at the one k-point (¼, ¼, ¼). Each run begins with a rough one in PBEsol, which in a charged cell gives a BRMIX warning, as it starts from neutral atoms. Every run is a single point at a structure that r²SCAN relaxed in our DFT code, in a cell that a learned potential had quenched. A defect's structure is a minimum from a search about one site. It needn't be the lowest there, nor its charge the stable one. The cell has one defect for about 100 O, and a uniform background cancels any charge. Its O are matched to the perfect film's by the least movement, which also names any vacant site, and a distance from the defect is from the nearest of that site and its H. r²SCAN and LAK are meta-GGAs, and HSE06 is a screened hybrid. A quadrupole coupling, as NMR sees it, is C_Q = eQV_zz/h, where V_zz is the largest principal value in size of the electric field gradient at the nucleus, with the atoms at rest and no spin. η is that tensor's asymmetry, from 0 to 1, and near 1 the sign of C_Q means little. Q is 2.85783 for ²H, −25.58 for ¹⁷O, 772 for ¹¹⁵In, 107 for ⁷¹Ga and 122 for ⁶⁷Zn, in mb (Pyykkö, Mol. Phys. 116, 1328, 2018), the last good to 8%. The cores are frozen, so their polarisation is left out. The atoms described are any H, any hydroxyl's O, the nearest metal to any H on metal and, where electrons are trapped, the nearby metal or pair of metals whose spheres gain most s electrons in r²SCAN. Beside an H, those must also match the metals that hold the electrons in our DFT code. If that leaves no O or no metal, the most changed one is added, which is that within 4 Å whose 1s level the defect moves most, up or down. In, Ga and Zn count as bonded to O within 2.65, 2.35 and 2.5 Å, and to H within 2.45, 2.2 and 2.25, and H to O within 1.3. Against PySCF's r²SCAN with all electrons in 11 small molecules, the gradients at In, Ga and Zn were on average 10 to 12% too small with the usual potentials, and 2 to 4% with semicore ones, which free the next s and p shells. With either they were about 4% too small at O, and 3% too large at H. In four cells of amorphous InGaZnO₄, semicore potentials raised In's by 10%, Ga's by 9% and Zn's by 4%. No value here is corrected for that. In five defects' cells with the usual potentials, a cutoff of 600 eV or four k-points moved an element's in r²SCAN by under 1% on average. No larger cell was tried, and no second code has repeated a film. Against seven measured couplings of Zn, Ga and O in crystalline oxides and hydroxides, r²SCAN's median miss was 20%, which misses our bar of 15%, LAK's 20% and HSE06's 18%. r²SCAN's were 20 to 26% too small at three Ga, 43% at the one Zn, and up to 17% too large at three O. With semicore potentials, which we tried afterwards, its median miss was 18%. We found none at In or H, or in a film."], "members": [{"note": "Its form leaves a lasting rearrangement of the film. Its form lies over another that a wider search found at its site. Its form is of a sort that in HSE06 is almost never as stable as charge +1, except in Ga-rich films with no In.", "r²SCAN": 43.5, "LAK": 44.4, "HSE06": 45.5}, {"note": "Its form is shallow in r²SCAN, and may ionise in a larger cell. Its form is of a sort that in HSE06 is almost never as stable as charge +1, except in Ga-rich films with no In.", "r²SCAN": 10.2, "LAK": 11.0, "HSE06": 10.9}, {"member": "cell 1, site 77, from a later search, Zn 68 (2 O and 1 H)", "note": "Its form is shallow in r²SCAN, and may ionise in a larger cell. Its form is of a sort that in HSE06 is almost never as stable as charge +1, except in Ga-rich films with no In.", "r²SCAN": 29.2, "LAK": 29.5, "HSE06": 29.3}, {"member": "cell 1, site 81, Zn 61 (3 O)", "note": "Its form lies over another that a wider search found at its site. Its form is of a sort that in HSE06 is almost never as stable as charge +1, except in Ga-rich films with no In.", "r²SCAN": 15.3, "LAK": 15.9, "HSE06": 16.2}, {"member": "cell 1, site 97, Zn 66 (2 O and 1 H)", "note": "Its form is shallow in r²SCAN, and may ionise in a larger cell. Its form leaves a lasting rearrangement of the film. Its form lies over another that a wider search found at its site. Its form is of a sort that in HSE06 is almost never as stable as charge +1, except in Ga-rich films with no In.", "LAK": 20.8, "HSE06": 20.9}, {"member": "cell 2, site 100, Zn 69 (3 O)", "note": "Its form is shallow in r²SCAN, and may ionise in a larger cell. Its form is of a sort that in HSE06 is almost never as stable as charge +1, except in Ga-rich films with no In.", "r²SCAN": 31.0, "LAK": 31.7, "HSE06": 31.6}, {"member": "cell 2, site 136, from a later search, Zn 71 (2 O and 1 H)", "note": "Its form is of a sort that in HSE06 is almost never as stable as charge +1, except in Ga-rich films with no In.", "r²SCAN": 21.5, "LAK": 22.1, "HSE06": 22.5}, {"member": "cell 2, site 148, Zn 64 (4 O)", "note": "Its form is shallow in r²SCAN, and may ionise in a larger cell. Its form is of a sort that in HSE06 is almost never as stable as charge +1, except in Ga-rich films with no In.", "r²SCAN": 9.0, "LAK": 9.7, "HSE06": 9.6}, {"member": "cell 2, site 83, Zn 50 (3 O)", "note": "Its form is shallow in r²SCAN, and may ionise in a larger cell. Its form lies over another that a wider search found at its site. Its form is of a sort that in HSE06 is almost never as stable as charge +1, except in Ga-rich films with no In.", "r²SCAN": 24.9, "LAK": 24.8, "HSE06": 25.6}, {"member": "cell 3, site 110, Zn 62 (3 O)", "note": "Its form is shallow in r²SCAN, and may ionise in a larger cell. Its form leaves a lasting rearrangement of the film. Its form lies over another that a wider search found at its site. Its form is of a sort that in HSE06 is almost never as stable as charge +1, except in Ga-rich films with no In.", "r²SCAN": 16.0, "LAK": 16.2, "HSE06": 16.4}, {"member": "cell 3, site 151, Zn 48 (3 O)", "note": "Its form is of a sort that in HSE06 is almost never as stable as charge +1, except in Ga-rich films with no In.", "r²SCAN": 27.2, "LAK": 27.7, "HSE06": 27.6}, {"member": "cell 3, site 99, from a later search, Zn 53 (3 O)", "note": "Its form lies over another that a wider search found at its site. Its form is of a sort that in HSE06 is almost never as stable as charge +1, except in Ga-rich films with no In.", "r²SCAN": 14.1, "LAK": 14.8, "HSE06": 15.1}, {"member": "cell 3, site 99, from a later search, Zn 65 (2 O)", "note": "Its form lies over another that a wider search found at its site. Its form is of a sort that in HSE06 is almost never as stable as charge +1, except in Ga-rich films with no In.", "r²SCAN": 40.7, "LAK": 41.6, "HSE06": 41.3}, {"member": "cell 4, site 102, Zn 59 (2 O)", "note": "Its form lies over another that a wider search found at its site. Its form is of a sort that in HSE06 is almost never as stable as charge +1, except in Ga-rich films with no In.", "r²SCAN": 48.1, "LAK": 49.1, "HSE06": 49.0}, {"member": "cell 4, site 130, from a later search, Zn 70 (4 O)", "note": "Its form is shallow in r²SCAN, and may ionise in a larger cell. Its form lies over another that a wider search found at its site. Its form is of a sort that in HSE06 is almost never as stable as charge +1, except in Ga-rich films with no In.", "r²SCAN": 14.1, "LAK": 15.2, "HSE06": 15.7}, {"member": "cell 4, site 162, from a later search, Zn 56 (4 O)", "note": "Its form is shallow in r²SCAN, and may ionise in a larger cell. Its form lies over another that a wider search found at its site. Its form is of a sort that in HSE06 is almost never as stable as charge +1, except in Ga-rich films with no In.", "LAK": 17.6}, {"member": "cell 5, site 102, from a later search, Zn 52 (3 O)", "note": "Its form is shallow in r²SCAN, and may ionise in a larger cell. Its form lies over another that a wider search found at its site. Its form is of a sort that in HSE06 is almost never as stable as charge +1, except in Ga-rich films with no In.", "LAK": 21.5, "HSE06": 21.6}, {"member": "cell 5, site 152, Zn 63 (4 O)", "note": "Its form is shallow in r²SCAN, and may ionise in a larger cell. Its form is of a sort that in HSE06 is almost never as stable as charge +1, except in Ga-rich films with no In.", "r²SCAN": 13.2, "LAK": 12.7, "HSE06": 12.2}, {"member": "cell 5, site 89, Zn 61 (3 O)", "note": "Its form leaves a lasting rearrangement of the film. Its form is of a sort that in HSE06 is almost never as stable as charge +1, except in Ga-rich films with no In.", "r²SCAN": 10.9, "LAK": 11.5, "HSE06": 11.5}, {"member": "cell 5, site 92, Zn 62 (3 O)", "note": "Its form lies over another that a wider search found at its site. Its form is of a sort that in HSE06 is almost never as stable as charge +1, except in Ga-rich films with no In.", "r²SCAN": 18.1, "LAK": 19.1, "HSE06": 19.9}, {"member": "cell 5, site 96, Zn 67 (3 O)", "note": "Its form lies over another that a wider search found at its site. Its form is of a sort that in HSE06 is almost never as stable as charge +1, except in Ga-rich films with no In.", "r²SCAN": 19.6, "LAK": 19.5, "HSE06": 19.8}, {"member": "cell 6, site 119, Zn 52 (3 O)", "note": "Its form is shallow in r²SCAN, and may ionise in a larger cell. Its form is of a sort that in HSE06 is almost never as stable as charge +1, except in Ga-rich films with no In.", "r²SCAN": 18.2, "LAK": 19.5, "HSE06": 19.9}, {"note": "Its form leaves a lasting rearrangement of the film. Its form lies over another that a wider search found at its site. Its form is of a sort that in HSE06 is almost never as stable as charge +1, except in Ga-rich films with no In.", "r²SCAN": 25.0, "LAK": 25.8, "HSE06": 25.8}, {"member": "cell 8, site 121, Zn 70 (2 O and 1 H)", "note": "Its form is shallow in r²SCAN, and may ionise in a larger cell. Its form is of a sort that in HSE06 is almost never as stable as charge +1, except in Ga-rich films with no In.", "r²SCAN": 24.6, "LAK": 25.6, "HSE06": 25.4}, {"member": "cell 8, site 155, Zn 65 (4 O)", "note": "Its form leaves a lasting rearrangement of the film. Its form lies over another that a wider search found at its site. Its form is of a sort that in HSE06 is almost never as stable as charge +1, except in Ga-rich films with no In.", "r²SCAN": 13.7, "LAK": 14.3, "HSE06": 14.3}, {"member": "cell 8, site 155, Zn 67 (3 O)", "note": "Its form leaves a lasting rearrangement of the film. Its form lies over another that a wider search found at its site. Its form is of a sort that in HSE06 is almost never as stable as charge +1, except in Ga-rich films with no In.", "r²SCAN": 13.9, "LAK": 14.7, "HSE06": 14.8}, {"member": "cell 8, site 160, Zn 61 (3 O)", "note": "Its form lies over another that a wider search found at its site. Its form is of a sort that in HSE06 is almost never as stable as charge +1, except in Ga-rich films with no In.", "LAK": 20.9}]}, {"quantity": "the size of ⁶⁷Zn's C_Q at the nearest metal to an H on metal at charge −1 (with two electrons trapped on metals), in MHz", "methods_and_checks": ["Plane-wave PAW DFT in VASP 6.6.1, with the potentials In_d, Ga_d_GW, Zn, O and H, at 450 eV, in a periodic amorphous cell of about 72 metal atoms, made self-consistent at the one k-point (¼, ¼, ¼). Each run begins with a rough one in PBEsol, which in a charged cell gives a BRMIX warning, as it starts from neutral atoms. Every run is a single point at a structure that r²SCAN relaxed in our DFT code, in a cell that a learned potential had quenched. A defect's structure is a minimum from a search about one site. It needn't be the lowest there, nor its charge the stable one. The cell has one defect for about 100 O, and a uniform background cancels any charge. Its O are matched to the perfect film's by the least movement, which also names any vacant site, and a distance from the defect is from the nearest of that site and its H. r²SCAN and LAK are meta-GGAs, and HSE06 is a screened hybrid. A quadrupole coupling, as NMR sees it, is C_Q = eQV_zz/h, where V_zz is the largest principal value in size of the electric field gradient at the nucleus, with the atoms at rest and no spin. η is that tensor's asymmetry, from 0 to 1, and near 1 the sign of C_Q means little. Q is 2.85783 for ²H, −25.58 for ¹⁷O, 772 for ¹¹⁵In, 107 for ⁷¹Ga and 122 for ⁶⁷Zn, in mb (Pyykkö, Mol. Phys. 116, 1328, 2018), the last good to 8%. The cores are frozen, so their polarisation is left out. The atoms described are any H, any hydroxyl's O, the nearest metal to any H on metal and, where electrons are trapped, the nearby metal or pair of metals whose spheres gain most s electrons in r²SCAN. Beside an H, those must also match the metals that hold the electrons in our DFT code. If that leaves no O or no metal, the most changed one is added, which is that within 4 Å whose 1s level the defect moves most, up or down. In, Ga and Zn count as bonded to O within 2.65, 2.35 and 2.5 Å, and to H within 2.45, 2.2 and 2.25, and H to O within 1.3. Against PySCF's r²SCAN with all electrons in 11 small molecules, the gradients at In, Ga and Zn were on average 10 to 12% too small with the usual potentials, and 2 to 4% with semicore ones, which free the next s and p shells. With either they were about 4% too small at O, and 3% too large at H. In four cells of amorphous InGaZnO₄, semicore potentials raised In's by 10%, Ga's by 9% and Zn's by 4%. No value here is corrected for that. In five defects' cells with the usual potentials, a cutoff of 600 eV or four k-points moved an element's in r²SCAN by under 1% on average. No larger cell was tried, and no second code has repeated a film. Against seven measured couplings of Zn, Ga and O in crystalline oxides and hydroxides, r²SCAN's median miss was 20%, which misses our bar of 15%, LAK's 20% and HSE06's 18%. r²SCAN's were 20 to 26% too small at three Ga, 43% at the one Zn, and up to 17% too large at three O. With semicore potentials, which we tried afterwards, its median miss was 18%. We found none at In or H, or in a film."], "members": [{"note": "Its form is shallow in r²SCAN, and may ionise in a larger cell. Its form is of a sort that in HSE06 is almost never as stable as charge +1, except in Ga-rich films with no In.", "r²SCAN": 23.2, "LAK": 23.1, "HSE06": 23.4}, {"member": "cell 1, site 98, Zn 59 (3 O and 1 H)", "note": "Its form is shallow in r²SCAN, and may ionise in a larger cell. Its form lies over another that a wider search found at its site. Its form is of a sort that in HSE06 is almost never as stable as charge +1, except in Ga-rich films with no In.", "r²SCAN": 15.7, "LAK": 15.6, "HSE06": 16.0}, {"member": "cell 2, site 134, Zn 54 (3 O and 1 H)", "note": "Its form is shallow in r²SCAN, and may ionise in a larger cell. Its form leaves a lasting rearrangement of the film. Its form lies over another that a wider search found at its site. Its form is of a sort that in HSE06 is almost never as stable as charge +1, except in Ga-rich films with no In.", "r²SCAN": 23.7, "LAK": 24.0, "HSE06": 24.1}, {"member": "cell 2, site 136, Zn 71 (3 O and 1 H)", "note": "Its form leaves a lasting rearrangement of the film. Its form lies over another that a wider search found at its site. Its form is of a sort that in HSE06 is almost never as stable as charge +1, except in Ga-rich films with no In.", "r²SCAN": 22.1, "LAK": 22.3, "HSE06": 23.1}, {"member": "cell 2, site 136, from a later search, Zn 51 (4 O and 1 H)", "note": "Its form is of a sort that in HSE06 is almost never as stable as charge +1, except in Ga-rich films with no In.", "r²SCAN": 19.8, "LAK": 20.2, "HSE06": 20.2}, {"member": "cell 2, site 164, Zn 66 (3 O and 1 H)", "note": "Its form lies over another that a wider search found at its site. Its form is of a sort that in HSE06 is almost never as stable as charge +1, except in Ga-rich films with no In.", "r²SCAN": 21.3, "LAK": 21.9, "HSE06": 21.9}, {"member": "cell 3, site 119, Zn 71 (4 O and 1 H)", "note": "Its form is of a sort that in HSE06 is almost never as stable as charge +1, except in Ga-rich films with no In.", "r²SCAN": 25.3, "LAK": 26.1, "HSE06": 25.9}, {"member": "cell 3, site 72, Zn 63 (3 O and 1 H)", "note": "Its form is of a sort that in HSE06 is almost never as stable as charge +1, except in Ga-rich films with no In.", "r²SCAN": 22.5, "LAK": 23.2, "HSE06": 23.4}, {"member": "cell 3, site 99, Zn 53 (3 O and 1 H)", "note": "Its form lies over another that a wider search found at its site. Its form is of a sort that in HSE06 is almost never as stable as charge +1, except in Ga-rich films with no In.", "r²SCAN": 23.1, "LAK": 23.5, "HSE06": 23.5}, {"member": "cell 3, site 99, from a later search, Zn 54 (4 O and 1 H)", "note": "Its form lies over another that a wider search found at its site. Its form is of a sort that in HSE06 is almost never as stable as charge +1, except in Ga-rich films with no In.", "r²SCAN": 19.4, "LAK": 20.1, "HSE06": 19.9}, {"member": "cell 4, site 102, Zn 52 (3 O and 1 H)", "note": "Its form lies over another that a wider search found at its site. Its form is of a sort that in HSE06 is almost never as stable as charge +1, except in Ga-rich films with no In.", "r²SCAN": 30.6, "LAK": 30.6, "HSE06": 31.8}, {"member": "cell 4, site 130, Zn 70 (4 O and 1 H)", "note": "Its form is shallow in r²SCAN, and may ionise in a larger cell. Its form lies over another that a wider search found at its site. Its form is of a sort that in HSE06 is almost never as stable as charge +1, except in Ga-rich films with no In.", "r²SCAN": 13.7, "LAK": 14.0, "HSE06": 14.3}, {"member": "cell 4, site 92, from a later search, Zn 64 (3 O and 1 H)", "note": "Its form is shallow in r²SCAN, and may ionise in a larger cell. Its form is of a sort that in HSE06 is almost never as stable as charge +1, except in Ga-rich films with no In.", "LAK": 13.5, "HSE06": 13.8}, {"member": "cell 5, site 102, Zn 52 (3 O and 1 H)", "note": "Its form lies over another that a wider search found at its site. Its form is of a sort that in HSE06 is almost never as stable as charge +1, except in Ga-rich films with no In.", "r²SCAN": 13.1, "LAK": 13.3, "HSE06": 13.3}, {"member": "cell 5, site 102, from a later search, Zn 68 (4 O and 1 H)", "note": "Its form is shallow in r²SCAN, and may ionise in a larger cell. Its form lies over another that a wider search found at its site. Its form is of a sort that in HSE06 is almost never as stable as charge +1, except in Ga-rich films with no In.", "r²SCAN": 11.7, "LAK": 11.7, "HSE06": 12.0}, {"member": "cell 5, site 89, Zn 56 (4 O and 1 H)", "note": "Its form leaves a lasting rearrangement of the film. Its form is of a sort that in HSE06 is almost never as stable as charge +1, except in Ga-rich films with no In.", "r²SCAN": 23.4, "LAK": 24.1, "HSE06": 24.6}, {"member": "cell 5, site 92, from a later search, Zn 65 (3 O and 1 H)", "note": "Its form is shallow in r²SCAN, and may ionise in a larger cell. Its form lies over another that a wider search found at its site. Its form is of a sort that in HSE06 is almost never as stable as charge +1, except in Ga-rich films with no In.", "r²SCAN": 12.3, "LAK": 12.5}, {"member": "cell 6, site 132, Zn 71 (3 O and 1 H)", "note": "Its form is shallow in r²SCAN, and may ionise in a larger cell. Its form lies over another that a wider search found at its site. Its form is of a sort that in HSE06 is almost never as stable as charge +1, except in Ga-rich films with no In.", "r²SCAN": 18.8, "LAK": 19.4}, {"member": "cell 6, site 132, from a later search, Zn 63 (3 O and 1 H)", "note": "Its form is of a sort that in HSE06 is almost never as stable as charge +1, except in Ga-rich films with no In.", "r²SCAN": 7.5, "LAK": 7.7, "HSE06": 7.9}, {"note": "Its form is of a sort that in HSE06 is almost never as stable as charge +1, except in Ga-rich films with no In.", "LAK": 17.8, "HSE06": 17.9}, {"note": "Its form is shallow in r²SCAN, and may ionise in a larger cell. Its form leaves a lasting rearrangement of the film. Its form is of a sort that in HSE06 is almost never as stable as charge +1, except in Ga-rich films with no In."}, {"note": "Its form is of a sort that in HSE06 is almost never as stable as charge +1, except in Ga-rich films with no In.", "r²SCAN": 35.0, "LAK": 35.4, "HSE06": 35.6}, {"member": "cell 8, site 155, from a later search, Zn 65 (4 O and 1 H)", "note": "Its form is shallow in r²SCAN, and may ionise in a larger cell. Its form lies over another that a wider search found at its site. Its form is of a sort that in HSE06 is almost never as stable as charge +1, except in Ga-rich films with no In.", "r²SCAN": 13.0, "LAK": 13.6, "HSE06": 13.3}, {"member": "cell 8, site 160, Zn 50 (3 O and 1 H)", "note": "Its form lies over another that a wider search found at its site. Its form is of a sort that in HSE06 is almost never as stable as charge +1, except in Ga-rich films with no In.", "r²SCAN": 22.8, "LAK": 23.1, "HSE06": 23.5}]}, {"quantity": "the size of ¹¹⁵In's C_Q at the nearest metal to an H on metal at charge −1 (with two electrons trapped on metals), in MHz", "methods_and_checks": ["Plane-wave PAW DFT in VASP 6.6.1, with the potentials In_d, Ga_d_GW, Zn, O and H, at 450 eV, in a periodic amorphous cell of about 72 metal atoms, made self-consistent at the one k-point (¼, ¼, ¼). Each run begins with a rough one in PBEsol, which in a charged cell gives a BRMIX warning, as it starts from neutral atoms. Every run is a single point at a structure that r²SCAN relaxed in our DFT code, in a cell that a learned potential had quenched. A defect's structure is a minimum from a search about one site. It needn't be the lowest there, nor its charge the stable one. The cell has one defect for about 100 O, and a uniform background cancels any charge. Its O are matched to the perfect film's by the least movement, which also names any vacant site, and a distance from the defect is from the nearest of that site and its H. r²SCAN and LAK are meta-GGAs, and HSE06 is a screened hybrid. A quadrupole coupling, as NMR sees it, is C_Q = eQV_zz/h, where V_zz is the largest principal value in size of the electric field gradient at the nucleus, with the atoms at rest and no spin. η is that tensor's asymmetry, from 0 to 1, and near 1 the sign of C_Q means little. Q is 2.85783 for ²H, −25.58 for ¹⁷O, 772 for ¹¹⁵In, 107 for ⁷¹Ga and 122 for ⁶⁷Zn, in mb (Pyykkö, Mol. Phys. 116, 1328, 2018), the last good to 8%. The cores are frozen, so their polarisation is left out. The atoms described are any H, any hydroxyl's O, the nearest metal to any H on metal and, where electrons are trapped, the nearby metal or pair of metals whose spheres gain most s electrons in r²SCAN. Beside an H, those must also match the metals that hold the electrons in our DFT code. If that leaves no O or no metal, the most changed one is added, which is that within 4 Å whose 1s level the defect moves most, up or down. In, Ga and Zn count as bonded to O within 2.65, 2.35 and 2.5 Å, and to H within 2.45, 2.2 and 2.25, and H to O within 1.3. Against PySCF's r²SCAN with all electrons in 11 small molecules, the gradients at In, Ga and Zn were on average 10 to 12% too small with the usual potentials, and 2 to 4% with semicore ones, which free the next s and p shells. With either they were about 4% too small at O, and 3% too large at H. In four cells of amorphous InGaZnO₄, semicore potentials raised In's by 10%, Ga's by 9% and Zn's by 4%. No value here is corrected for that. In five defects' cells with the usual potentials, a cutoff of 600 eV or four k-points moved an element's in r²SCAN by under 1% on average. No larger cell was tried, and no second code has repeated a film. Against seven measured couplings of Zn, Ga and O in crystalline oxides and hydroxides, r²SCAN's median miss was 20%, which misses our bar of 15%, LAK's 20% and HSE06's 18%. r²SCAN's were 20 to 26% too small at three Ga, 43% at the one Zn, and up to 17% too large at three O. With semicore potentials, which we tried afterwards, its median miss was 18%. We found none at In or H, or in a film."], "members": [{"member": "cell 1, site 77, In 7 (4 O and 1 H)", "note": "Its form is shallow in r²SCAN, and may ionise in a larger cell. Its form lies over another that a wider search found at its site. Its form is of a sort that in HSE06 is almost never as stable as charge +1, except in Ga-rich films with no In.", "r²SCAN": 301.0, "LAK": 298.0, "HSE06": 315.0}, {"member": "cell 1, site 81, from a later search, In 0 (5 O and 1 H)", "note": "Its form lies over another that a wider search found at its site. Its form is of a sort that in HSE06 is almost never as stable as charge +1, except in Ga-rich films with no In.", "r²SCAN": 451.0, "LAK": 448.0, "HSE06": 472.0}, {"member": "cell 1, site 94, In 3 (5 O and 1 H)", "note": "Its form is shallow in r²SCAN, and may ionise in a larger cell. Its form lies over another that a wider search found at its site. Its form is of a sort that in HSE06 is almost never as stable as charge +1, except in Ga-rich films with no In.", "r²SCAN": 271.0, "LAK": 269.0, "HSE06": 283.0}, {"member": "cell 1, site 94, from a later search, In 3 (4 O and 1 H)", "note": "Its form is shallow in r²SCAN, and may ionise in a larger cell. Its form lies over another that a wider search found at its site. Its form is of a sort that in HSE06 is almost never as stable as charge +1, except in Ga-rich films with no In.", "r²SCAN": 293.0, "LAK": 291.0, "HSE06": 307.0}, {"member": "cell 2, site 100, In 1 (5 O and 1 H)", "note": "Its form is shallow in r²SCAN, and may ionise in a larger cell. Its form is of a sort that in HSE06 is almost never as stable as charge +1, except in Ga-rich films with no In.", "r²SCAN": 223.0, "LAK": 223.0, "HSE06": 230.0}, {"member": "cell 3, site 110, In 6 (4 O and 1 H)", "note": "Its form is shallow in r²SCAN, and may ionise in a larger cell. Its form leaves a lasting rearrangement of the film. Its form lies over another that a wider search found at its site. Its form is of a sort that in HSE06 is almost never as stable as charge +1, except in Ga-rich films with no In.", "r²SCAN": 342.0, "LAK": 335.0, "HSE06": 360.0}, {"member": "cell 3, site 151, In 1 (3 O and 1 H)", "note": "Its form is of a sort that in HSE06 is almost never as stable as charge +1, except in Ga-rich films with no In.", "r²SCAN": 405.0, "LAK": 399.0, "HSE06": 422.0}, {"member": "cell 4, site 92, In 23 (4 O and 1 H)", "note": "Its form lies over another that a wider search found at its site. Its form is of a sort that in HSE06 is almost never as stable as charge +1, except in Ga-rich films with no In.", "r²SCAN": 279.0, "LAK": 278.0, "HSE06": 294.0}, {"member": "cell 5, site 92, In 4 (5 O and 1 H)", "note": "Its form lies over another that a wider search found at its site. Its form is of a sort that in HSE06 is almost never as stable as charge +1, except in Ga-rich films with no In.", "r²SCAN": 290.0, "LAK": 291.0, "HSE06": 302.0}, {"member": "cell 6, site 119, In 3 (5 O and 1 H)", "note": "Its form is shallow in r²SCAN, and may ionise in a larger cell. Its form is of a sort that in HSE06 is almost never as stable as charge +1, except in Ga-rich films with no In.", "r²SCAN": 283.0, "LAK": 281.0, "HSE06": 295.0}, {"member": "cell 6, site 73, In 12 (5 O and 1 H)", "note": "Its form lies over another that a wider search found at its site. Its form is of a sort that in HSE06 is almost never as stable as charge +1, except in Ga-rich films with no In.", "r²SCAN": 93.0, "LAK": 92.0, "HSE06": 97.0}, {"member": "cell 6, site 73, from a later search, In 0 (4 O and 1 H)", "note": "Its form is shallow in r²SCAN, and may ionise in a larger cell. Its form lies over another that a wider search found at its site. Its form is of a sort that in HSE06 is almost never as stable as charge +1, except in Ga-rich films with no In.", "r²SCAN": 243.0, "LAK": 242.0, "HSE06": 255.0}, {"member": "cell 7, site 105, In 20 (4 O and 1 H)", "note": "Its form lies over another that a wider search found at its site. Its form is of a sort that in HSE06 is almost never as stable as charge +1, except in Ga-rich films with no In.", "r²SCAN": 305.0, "LAK": 303.0, "HSE06": 318.0}, {"note": "Its form is shallow in r²SCAN, and may ionise in a larger cell. Its form lies over another that a wider search found at its site. Its form is of a sort that in HSE06 is almost never as stable as charge +1, except in Ga-rich films with no In.", "r²SCAN": 166.0, "LAK": 166.0, "HSE06": 172.0}, {"note": "Its form is shallow in r²SCAN, and may ionise in a larger cell. Its form lies over another that a wider search found at its site. Its form is of a sort that in HSE06 is almost never as stable as charge +1, except in Ga-rich films with no In.", "r²SCAN": 358.0, "LAK": 351.0, "HSE06": 370.0}, {"member": "cell 8, site 155, In 23 (3 O and 1 H)", "note": "Its form leaves a lasting rearrangement of the film. Its form lies over another that a wider search found at its site. Its form is of a sort that in HSE06 is almost never as stable as charge +1, except in Ga-rich films with no In.", "r²SCAN": 414.0, "LAK": 410.0, "HSE06": 434.0}], "agreement": {"margin": 2.0, "all methods": {"on_each_member's_sign": {"agree": 16, "disagree": 0}, "on_each_pair's_order": {"agree": 118, "disagree": 0, "too_close_to_tell": 2}}, "LAK against r²SCAN": {"on_each_member's_sign": {"agree": 16, "disagree": 0}, "on_each_pair's_order": {"agree": 119, "disagree": 0, "too_close_to_tell": 1}, "mean_difference": -2.5, "mean_absolute_difference_as_percent_of_the_mean_size": 0.9, "mean_absolute_difference_in_changes_between_members_as_percent_of_their_mean_size": 2.7}, "HSE06 against r²SCAN": {"on_each_member's_sign": {"agree": 16, "disagree": 0}, "on_each_pair's_order": {"agree": 119, "disagree": 0, "too_close_to_tell": 1}, "mean_difference": 13.1, "mean_absolute_difference_as_percent_of_the_mean_size": 4.4}}}, {"quantity": "the size of ¹¹⁵In's C_Q at a metal with a share of the trapped electrons at charge −1 (with two electrons trapped on metals), in MHz", "methods_and_checks": ["Plane-wave PAW DFT in VASP 6.6.1, with the potentials In_d, Ga_d_GW, Zn, O and H, at 450 eV, in a periodic amorphous cell of about 72 metal atoms, made self-consistent at the one k-point (¼, ¼, ¼). Each run begins with a rough one in PBEsol, which in a charged cell gives a BRMIX warning, as it starts from neutral atoms. Every run is a single point at a structure that r²SCAN relaxed in our DFT code, in a cell that a learned potential had quenched. A defect's structure is a minimum from a search about one site. It needn't be the lowest there, nor its charge the stable one. The cell has one defect for about 100 O, and a uniform background cancels any charge. Its O are matched to the perfect film's by the least movement, which also names any vacant site, and a distance from the defect is from the nearest of that site and its H. r²SCAN and LAK are meta-GGAs, and HSE06 is a screened hybrid. A quadrupole coupling, as NMR sees it, is C_Q = eQV_zz/h, where V_zz is the largest principal value in size of the electric field gradient at the nucleus, with the atoms at rest and no spin. η is that tensor's asymmetry, from 0 to 1, and near 1 the sign of C_Q means little. Q is 2.85783 for ²H, −25.58 for ¹⁷O, 772 for ¹¹⁵In, 107 for ⁷¹Ga and 122 for ⁶⁷Zn, in mb (Pyykkö, Mol. Phys. 116, 1328, 2018), the last good to 8%. The cores are frozen, so their polarisation is left out. The atoms described are any H, any hydroxyl's O, the nearest metal to any H on metal and, where electrons are trapped, the nearby metal or pair of metals whose spheres gain most s electrons in r²SCAN. Beside an H, those must also match the metals that hold the electrons in our DFT code. If that leaves no O or no metal, the most changed one is added, which is that within 4 Å whose 1s level the defect moves most, up or down. In, Ga and Zn count as bonded to O within 2.65, 2.35 and 2.5 Å, and to H within 2.45, 2.2 and 2.25, and H to O within 1.3. Against PySCF's r²SCAN with all electrons in 11 small molecules, the gradients at In, Ga and Zn were on average 10 to 12% too small with the usual potentials, and 2 to 4% with semicore ones, which free the next s and p shells. With either they were about 4% too small at O, and 3% too large at H. In four cells of amorphous InGaZnO₄, semicore potentials raised In's by 10%, Ga's by 9% and Zn's by 4%. No value here is corrected for that. In five defects' cells with the usual potentials, a cutoff of 600 eV or four k-points moved an element's in r²SCAN by under 1% on average. No larger cell was tried, and no second code has repeated a film. Against seven measured couplings of Zn, Ga and O in crystalline oxides and hydroxides, r²SCAN's median miss was 20%, which misses our bar of 15%, LAK's 20% and HSE06's 18%. r²SCAN's were 20 to 26% too small at three Ga, 43% at the one Zn, and up to 17% too large at three O. With semicore potentials, which we tried afterwards, its median miss was 18%. We found none at In or H, or in a film."], "members": [{"member": "cell 1, site 77, from a later search, In 7 (3 O)", "note": "Its form is shallow in r²SCAN, and may ionise in a larger cell. Its form is of a sort that in HSE06 is almost never as stable as charge +1, except in Ga-rich films with no In.", "r²SCAN": 451.0, "LAK": 464.0, "HSE06": 478.0}, {"member": "cell 1, site 94, In 12 (3 O)", "note": "Its form is shallow in r²SCAN, and may ionise in a larger cell. Its form lies over another that a wider search found at its site. Its form is of a sort that in HSE06 is almost never as stable as charge +1, except in Ga-rich films with no In.", "r²SCAN": 124.0, "LAK": 136.0, "HSE06": 135.0}, {"member": "cell 1, site 94, In 21 (5 O)", "note": "Its form is shallow in r²SCAN, and may ionise in a larger cell. Its form lies over another that a wider search found at its site. Its form is of a sort that in HSE06 is almost never as stable as charge +1, except in Ga-rich films with no In.", "r²SCAN": 229.0, "LAK": 221.0, "HSE06": 237.0}, {"member": "cell 1, site 94, from a later search, In 13 (4 O and 1 H)", "note": "Its form is shallow in r²SCAN, and may ionise in a larger cell. Its form lies over another that a wider search found at its site. Its form is of a sort that in HSE06 is almost never as stable as charge +1, except in Ga-rich films with no In.", "r²SCAN": 218.0, "LAK": 222.0, "HSE06": 236.0}, {"member": "cell 1, site 94, from a later search, In 17 (4 O)", "note": "Its form is shallow in r²SCAN, and may ionise in a larger cell. Its form lies over another that a wider search found at its site. Its form is of a sort that in HSE06 is almost never as stable as charge +1, except in Ga-rich films with no In.", "r²SCAN": 124.0, "LAK": 137.0, "HSE06": 137.0}, {"member": "cell 1, site 97, from a still later search, In 21 (4 O)", "note": "Its form is shallow in r²SCAN, and may ionise in a larger cell. Its form leaves a lasting rearrangement of the film. Its form lies over another that a wider search found at its site. Its form is of a sort that in HSE06 is almost never as stable as charge +1, except in Ga-rich films with no In.", "r²SCAN": 162.0, "LAK": 172.0, "HSE06": 179.0}, {"member": "cell 1, site 98, from a later search, In 15 (3 O)", "note": "Its form is shallow in r²SCAN, and may ionise in a larger cell. Its form is of a sort that in HSE06 is almost never as stable as charge +1, except in Ga-rich films with no In.", "r²SCAN": 345.0, "LAK": 361.0, "HSE06": 373.0}, {"member": "cell 2, site 100, In 7 (4 O)", "note": "Its form is shallow in r²SCAN, and may ionise in a larger cell. Its form is of a sort that in HSE06 is almost never as stable as charge +1, except in Ga-rich films with no In.", "r²SCAN": 289.0, "LAK": 303.0, "HSE06": 306.0}, {"member": "cell 2, site 134, In 22 (3 O)", "note": "Its form is shallow in r²SCAN, and may ionise in a larger cell. Its form leaves a lasting rearrangement of the film. Its form lies over another that a wider search found at its site. Its form is of a sort that in HSE06 is almost never as stable as charge +1, except in Ga-rich films with no In.", "r²SCAN": 436.0, "LAK": 450.0, "HSE06": 461.0}, {"member": "cell 2, site 136, In 7 (3 O)", "note": "Its form leaves a lasting rearrangement of the film. Its form lies over another that a wider search found at its site. Its form is of a sort that in HSE06 is almost never as stable as charge +1, except in Ga-rich films with no In.", "r²SCAN": 384.0, "LAK": 391.0, "HSE06": 393.0}, {"member": "cell 2, site 148, In 5 (4 O)", "note": "Its form is shallow in r²SCAN, and may ionise in a larger cell. Its form is of a sort that in HSE06 is almost never as stable as charge +1, except in Ga-rich films with no In.", "r²SCAN": 261.0, "LAK": 278.0, "HSE06": 278.0}, {"member": "cell 2, site 164, In 6 (4 O)", "note": "Its form lies over another that a wider search found at its site. Its form is of a sort that in HSE06 is almost never as stable as charge +1, except in Ga-rich films with no In.", "r²SCAN": 334.0, "LAK": 346.0, "HSE06": 355.0}, {"member": "cell 2, site 83, In 2 (4 O)", "note": "Its form is shallow in r²SCAN, and may ionise in a larger cell. Its form lies over another that a wider search found at its site. Its form is of a sort that in HSE06 is almost never as stable as charge +1, except in Ga-rich films with no In.", "r²SCAN": 314.0, "LAK": 331.0, "HSE06": 330.0}, {"member": "cell 3, site 110, In 4 (3 O and 1 H)", "note": "Its form is shallow in r²SCAN, and may ionise in a larger cell. Its form leaves a lasting rearrangement of the film. Its form lies over another that a wider search found at its site. Its form is of a sort that in HSE06 is almost never as stable as charge +1, except in Ga-rich films with no In.", "r²SCAN": 374.0, "LAK": 380.0, "HSE06": 398.0}, {"member": "cell 3, site 119, In 1 (3 O)", "note": "Its form is of a sort that in HSE06 is almost never as stable as charge +1, except in Ga-rich films with no In.", "r²SCAN": 337.0, "LAK": 352.0, "HSE06": 363.0}, {"note": "Its form leaves a lasting rearrangement of the film. Its form lies over another that a wider search found at its site. Its form is of a sort that in HSE06 is almost never as stable as charge +1, except in Ga-rich films with no In.", "r²SCAN": 176.0, "LAK": 176.0, "HSE06": 189.0}, {"member": "cell 3, site 151, In 9 (4 O)", "note": "Its form is of a sort that in HSE06 is almost never as stable as charge +1, except in Ga-rich films with no In.", "r²SCAN": 350.0, "LAK": 360.0, "HSE06": 369.0}, {"member": "cell 3, site 72, In 13 (5 O)", "note": "Its form is of a sort that in HSE06 is almost never as stable as charge +1, except in Ga-rich films with no In.", "r²SCAN": 271.0, "LAK": 286.0, "HSE06": 290.0}, {"member": "cell 3, site 72, In 15 (4 O)", "note": "Its form is of a sort that in HSE06 is almost never as stable as charge +1, except in Ga-rich films with no In.", "r²SCAN": 245.0, "LAK": 249.0, "HSE06": 258.0}, {"member": "cell 4, site 136, In 23 (4 O)", "note": "Its form lies over another that a wider search found at its site. Its form is of a sort that in HSE06 is almost never as stable as charge +1, except in Ga-rich films with no In.", "r²SCAN": 202.0, "LAK": 219.0, "HSE06": 216.0}, {"member": "cell 4, site 136, In 8 (4 O)", "note": "Its form lies over another that a wider search found at its site. Its form is of a sort that in HSE06 is almost never as stable as charge +1, except in Ga-rich films with no In.", "LAK": 123.0, "HSE06": 139.0}, {"member": "cell 4, site 162, In 5 (4 O)", "note": "Its form lies over another that a wider search found at its site. Its form is of a sort that in HSE06 is almost never as stable as charge +1, except in Ga-rich films with no In. Its form relaxes to another structure in HSE06.", "r²SCAN": 272.0, "LAK": 283.0, "HSE06": 292.0}, {"member": "cell 4, site 73, In 13 (4 O)", "note": "Its form is shallow in r²SCAN, and may ionise in a larger cell. Its form lies over another that a wider search found at its site. Its form is of a sort that in HSE06 is almost never as stable as charge +1, except in Ga-rich films with no In.", "r²SCAN": 160.0, "LAK": 161.0, "HSE06": 168.0}, {"member": "cell 4, site 92, In 16 (2 O)", "note": "Its form lies over another that a wider search found at its site. Its form is of a sort that in HSE06 is almost never as stable as charge +1, except in Ga-rich films with no In.", "r²SCAN": 530.0, "LAK": 526.0, "HSE06": 548.0}, {"member": "cell 4, site 92, from a later search, In 23 (4 O)", "note": "Its form is shallow in r²SCAN, and may ionise in a larger cell. Its form is of a sort that in HSE06 is almost never as stable as charge +1, except in Ga-rich films with no In.", "r²SCAN": 276.0, "LAK": 292.0, "HSE06": 300.0}, {"member": "cell 5, site 102, In 2 (3 O)", "note": "Its form lies over another that a wider search found at its site. Its form is of a sort that in HSE06 is almost never as stable as charge +1, except in Ga-rich films with no In.", "r²SCAN": 464.0, "LAK": 468.0, "HSE06": 487.0}, {"member": "cell 5, site 102, from a later search, In 2 (4 O)", "note": "Its form is shallow in r²SCAN, and may ionise in a larger cell. Its form lies over another that a wider search found at its site. Its form is of a sort that in HSE06 is almost never as stable as charge +1, except in Ga-rich films with no In.", "r²SCAN": 300.0, "LAK": 316.0, "HSE06": 328.0}, {"member": "cell 5, site 152, In 6 (4 O and 1 H)", "note": "Its form is shallow in r²SCAN, and may ionise in a larger cell. Its form is of a sort that in HSE06 is almost never as stable as charge +1, except in Ga-rich films with no In.", "r²SCAN": 224.0, "LAK": 230.0, "HSE06": 244.0}, {"member": "cell 5, site 89, In 16 (3 O)", "note": "Its form leaves a lasting rearrangement of the film. Its form is of a sort that in HSE06 is almost never as stable as charge +1, except in Ga-rich films with no In.", "r²SCAN": 284.0, "LAK": 299.0, "HSE06": 297.0}, {"member": "cell 5, site 92, from a later search, In 12 (5 O)", "note": "Its form is shallow in r²SCAN, and may ionise in a larger cell. Its form lies over another that a wider search found at its site. Its form is of a sort that in HSE06 is almost never as stable as charge +1, except in Ga-rich films with no In.", "r²SCAN": 79.0, "LAK": 86.0, "HSE06": 83.0}, {"member": "cell 5, site 92, from a later search, In 4 (5 O)", "note": "Its form is shallow in r²SCAN, and may ionise in a larger cell. Its form lies over another that a wider search found at its site. Its form is of a sort that in HSE06 is almost never as stable as charge +1, except in Ga-rich films with no In.", "r²SCAN": 151.0, "LAK": 155.0, "HSE06": 160.0}, {"member": "cell 6, site 119, In 14 (5 O)", "note": "Its form is shallow in r²SCAN, and may ionise in a larger cell. Its form is of a sort that in HSE06 is almost never as stable as charge +1, except in Ga-rich films with no In.", "r²SCAN": 198.0, "LAK": 205.0, "HSE06": 212.0}, {"member": "cell 6, site 131, In 9 (4 O)", "note": "Its form is shallow in r²SCAN, and may ionise in a larger cell. Its form lies over another that a wider search found at its site. Its form is of a sort that in HSE06 is almost never as stable as charge +1, except in Ga-rich films with no In.", "r²SCAN": 178.0, "LAK": 193.0, "HSE06": 203.0}, {"member": "cell 6, site 132, In 23 (4 O)", "note": "Its form is shallow in r²SCAN, and may ionise in a larger cell. Its form lies over another that a wider search found at its site. Its form is of a sort that in HSE06 is almost never as stable as charge +1, except in Ga-rich films with no In.", "r²SCAN": 295.0, "LAK": 304.0, "HSE06": 317.0}, {"member": "cell 6, site 161, In 4 (3 O)", "note": "Its form lies over another that a wider search found at its site. Its form is of a sort that in HSE06 is almost never as stable as charge +1, except in Ga-rich films with no In.", "r²SCAN": 338.0, "LAK": 349.0, "HSE06": 358.0}, {"member": "cell 6, site 73, from a later search, In 12 (5 O)", "note": "Its form is shallow in r²SCAN, and may ionise in a larger cell. Its form lies over another that a wider search found at its site. Its form is of a sort that in HSE06 is almost never as stable as charge +1, except in Ga-rich films with no In.", "r²SCAN": 219.0, "LAK": 235.0, "HSE06": 234.0}, {"member": "cell 6, site 73, from a later search, In 9 (4 O and 1 H)", "note": "Its form is shallow in r²SCAN, and may ionise in a larger cell. Its form lies over another that a wider search found at its site. Its form is of a sort that in HSE06 is almost never as stable as charge +1, except in Ga-rich films with no In.", "r²SCAN": 283.0, "LAK": 291.0, "HSE06": 301.0}, {"member": "cell 7, site 105, In 5 (4 O and 1 H)", "note": "Its form lies over another that a wider search found at its site. Its form is of a sort that in HSE06 is almost never as stable as charge +1, except in Ga-rich films with no In.", "r²SCAN": 75.0, "LAK": 82.0, "HSE06": 84.0}, {"member": "cell 7, site 105, In 7 (3 O)", "note": "Its form lies over another that a wider search found at its site. Its form is of a sort that in HSE06 is almost never as stable as charge +1, except in Ga-rich films with no In.", "r²SCAN": 286.0, "LAK": 299.0, "HSE06": 304.0}, {"member": "cell 7, site 105, from a later search, In 20 (4 O)", "note": "Its form is shallow in r²SCAN, and may ionise in a larger cell. Its form is of a sort that in HSE06 is almost never as stable as charge +1, except in Ga-rich films with no In. Its form relaxes to another structure in HSE06.", "r²SCAN": 200.0, "LAK": 208.0, "HSE06": 214.0}, {"member": "cell 7, site 105, from a later search, In 5 (4 O)", "note": "Its form is shallow in r²SCAN, and may ionise in a larger cell. Its form is of a sort that in HSE06 is almost never as stable as charge +1, except in Ga-rich films with no In. Its form relaxes to another structure in HSE06.", "r²SCAN": 309.0, "LAK": 310.0, "HSE06": 325.0}, {"note": "Its form is of a sort that in HSE06 is almost never as stable as charge +1, except in Ga-rich films with no In.", "r²SCAN": 361.0, "LAK": 364.0, "HSE06": 383.0}, {"member": "cell 7, site 126, In 17 (5 O)", "note": "Its form leaves a lasting rearrangement of the film. Its form lies over another that a wider search found at its site. Its form is of a sort that in HSE06 is almost never as stable as charge +1, except in Ga-rich films with no In.", "r²SCAN": 360.0, "LAK": 371.0, "HSE06": 382.0}, {"member": "cell 7, site 153, In 3 (3 O)", "note": "Its form is shallow in r²SCAN, and may ionise in a larger cell. Its form leaves a lasting rearrangement of the film. Its form is of a sort that in HSE06 is almost never as stable as charge +1, except in Ga-rich films with no In.", "r²SCAN": 347.0, "LAK": 357.0, "HSE06": 371.0}, {"note": "Its form is shallow in r²SCAN, and may ionise in a larger cell. Its form leaves a lasting rearrangement of the film. Its form is of a sort that in HSE06 is almost never as stable as charge +1, except in Ga-rich films with no In."}, {"member": "cell 8, site 121, In 16 (4 O)", "note": "Its form is shallow in r²SCAN, and may ionise in a larger cell. Its form is of a sort that in HSE06 is almost never as stable as charge +1, except in Ga-rich films with no In.", "r²SCAN": 284.0, "LAK": 300.0, "HSE06": 307.0}, {"member": "cell 8, site 126, In 13 (5 O)", "note": "Its form is shallow in r²SCAN, and may ionise in a larger cell. Its form is of a sort that in HSE06 is almost never as stable as charge +1, except in Ga-rich films with no In.", "r²SCAN": 159.0, "LAK": 160.0, "HSE06": 170.0}, {"member": "cell 8, site 126, In 22 (4 O)", "note": "Its form is shallow in r²SCAN, and may ionise in a larger cell. Its form is of a sort that in HSE06 is almost never as stable as charge +1, except in Ga-rich films with no In.", "r²SCAN": 396.0, "LAK": 396.0, "HSE06": 415.0}, {"member": "cell 8, site 155, from a later search, In 23 (3 O)", "note": "Its form is shallow in r²SCAN, and may ionise in a larger cell. Its form lies over another that a wider search found at its site. Its form is of a sort that in HSE06 is almost never as stable as charge +1, except in Ga-rich films with no In.", "r²SCAN": 351.0, "LAK": 369.0, "HSE06": 385.0}, {"member": "cell 8, site 160, In 9 (3 O)", "note": "Its form lies over another that a wider search found at its site. Its form is of a sort that in HSE06 is almost never as stable as charge +1, except in Ga-rich films with no In.", "r²SCAN": 367.0, "LAK": 363.0, "HSE06": 385.0}]}, {"quantity": "the size of ⁷¹Ga's C_Q at the nearest metal to an H on metal at charge +1, in MHz", "methods_and_checks": ["Plane-wave PAW DFT in VASP 6.6.1, with the potentials In_d, Ga_d_GW, Zn, O and H, at 450 eV, in a periodic amorphous cell of about 72 metal atoms, made self-consistent at the one k-point (¼, ¼, ¼). Each run begins with a rough one in PBEsol, which in a charged cell gives a BRMIX warning, as it starts from neutral atoms. Every run is a single point at a structure that r²SCAN relaxed in our DFT code, in a cell that a learned potential had quenched. A defect's structure is a minimum from a search about one site. It needn't be the lowest there, nor its charge the stable one. The cell has one defect for about 100 O, and a uniform background cancels any charge. Its O are matched to the perfect film's by the least movement, which also names any vacant site, and a distance from the defect is from the nearest of that site and its H. r²SCAN and LAK are meta-GGAs, and HSE06 is a screened hybrid. A quadrupole coupling, as NMR sees it, is C_Q = eQV_zz/h, where V_zz is the largest principal value in size of the electric field gradient at the nucleus, with the atoms at rest and no spin. η is that tensor's asymmetry, from 0 to 1, and near 1 the sign of C_Q means little. Q is 2.85783 for ²H, −25.58 for ¹⁷O, 772 for ¹¹⁵In, 107 for ⁷¹Ga and 122 for ⁶⁷Zn, in mb (Pyykkö, Mol. Phys. 116, 1328, 2018), the last good to 8%. The cores are frozen, so their polarisation is left out. The atoms described are any H, any hydroxyl's O, the nearest metal to any H on metal and, where electrons are trapped, the nearby metal or pair of metals whose spheres gain most s electrons in r²SCAN. Beside an H, those must also match the metals that hold the electrons in our DFT code. If that leaves no O or no metal, the most changed one is added, which is that within 4 Å whose 1s level the defect moves most, up or down. In, Ga and Zn count as bonded to O within 2.65, 2.35 and 2.5 Å, and to H within 2.45, 2.2 and 2.25, and H to O within 1.3. Against PySCF's r²SCAN with all electrons in 11 small molecules, the gradients at In, Ga and Zn were on average 10 to 12% too small with the usual potentials, and 2 to 4% with semicore ones, which free the next s and p shells. With either they were about 4% too small at O, and 3% too large at H. In four cells of amorphous InGaZnO₄, semicore potentials raised In's by 10%, Ga's by 9% and Zn's by 4%. No value here is corrected for that. In five defects' cells with the usual potentials, a cutoff of 600 eV or four k-points moved an element's in r²SCAN by under 1% on average. No larger cell was tried, and no second code has repeated a film. Against seven measured couplings of Zn, Ga and O in crystalline oxides and hydroxides, r²SCAN's median miss was 20%, which misses our bar of 15%, LAK's 20% and HSE06's 18%. r²SCAN's were 20 to 26% too small at three Ga, 43% at the one Zn, and up to 17% too large at three O. With semicore potentials, which we tried afterwards, its median miss was 18%. We found none at In or H, or in a film."], "members": [{"member": "cell 1, site 81, Ga 43 (4 O and 1 H)", "note": "Its form leaves a lasting rearrangement of the film.", "r²SCAN": 11.9, "LAK": 11.9, "HSE06": 12.3}, {"member": "cell 1, site 97, Ga 32 (4 O and 1 H)", "r²SCAN": 20.3, "LAK": 20.2, "HSE06": 21.2}, {"member": "cell 2, site 148, Ga 24 (4 O and 1 H)", "note": "Its form lies over another that a wider search found at its site.", "r²SCAN": 7.9, "LAK": 7.8, "HSE06": 8.3}, {"member": "cell 2, site 164, Ga 29 (3 O and 1 H)", "r²SCAN": 13.1, "LAK": 13.1, "HSE06": 13.7}, {"member": "cell 2, site 83, Ga 42 (3 O and 1 H)", "note": "Its form leaves a lasting rearrangement of the film.", "r²SCAN": 19.7, "LAK": 19.4}, {"member": "cell 3, site 119, Ga 26 (3 O and 1 H)", "r²SCAN": 15.5, "LAK": 15.6, "HSE06": 16.4}, {"r²SCAN": 21.5, "LAK": 21.5, "HSE06": 22.1}, {"member": "cell 3, site 72, Ga 30 (3 O and 1 H)", "r²SCAN": 10.9, "LAK": 10.8, "HSE06": 11.2}, {"member": "cell 4, site 102, Ga 24 (3 O and 1 H)", "r²SCAN": 11.0, "LAK": 11.0, "HSE06": 11.4}, {"member": "cell 4, site 162, Ga 26 (3 O and 1 H)", "r²SCAN": 13.2, "LAK": 13.0, "HSE06": 13.6}, {"member": "cell 4, site 73, Ga 42 (4 O and 1 H)", "r²SCAN": 20.8, "LAK": 20.8, "HSE06": 21.8}, {"member": "cell 5, site 152, Ga 24 (4 O and 1 H)", "r²SCAN": 21.3, "LAK": 21.6, "HSE06": 21.7}, {"member": "cell 5, site 159, Ga 46 (3 O and 1 H)", "LAK": 5.7}, {"member": "cell 5, site 96, Ga 27 (3 O and 1 H)", "r²SCAN": 8.4, "LAK": 8.5, "HSE06": 8.5}, {"member": "cell 6, site 161, Ga 42 (3 O and 1 H)", "r²SCAN": 14.7, "LAK": 14.5, "HSE06": 15.0}, {"member": "cell 6, site 73, Ga 32 (4 O and 1 H)", "r²SCAN": 19.9, "LAK": 19.9, "HSE06": 20.5}, {"note": "Its form leaves a lasting rearrangement of the film."}, {"member": "cell 7, site 153, Ga 34 (3 O and 1 H)", "r²SCAN": 10.5, "LAK": 10.4, "HSE06": 10.8}, {"note": "Its form lies over another that a wider search found at its site."}, {"member": "cell 8, site 121, Ga 27 (3 O and 1 H)", "r²SCAN": 12.7, "LAK": 12.7, "HSE06": 13.1}, {"member": "cell 8, site 126, Ga 43 (3 O and 1 H)", "note": "Its form leaves a lasting rearrangement of the film. Its form lies over another that a wider search found at its site.", "r²SCAN": 13.2, "LAK": 13.1, "HSE06": 13.7}]}, {"quantity": "the size of ¹¹⁵In's C_Q at the nearest metal to an H on metal at charge +1, in MHz", "methods_and_checks": ["Plane-wave PAW DFT in VASP 6.6.1, with the potentials In_d, Ga_d_GW, Zn, O and H, at 450 eV, in a periodic amorphous cell of about 72 metal atoms, made self-consistent at the one k-point (¼, ¼, ¼). Each run begins with a rough one in PBEsol, which in a charged cell gives a BRMIX warning, as it starts from neutral atoms. Every run is a single point at a structure that r²SCAN relaxed in our DFT code, in a cell that a learned potential had quenched. A defect's structure is a minimum from a search about one site. It needn't be the lowest there, nor its charge the stable one. The cell has one defect for about 100 O, and a uniform background cancels any charge. Its O are matched to the perfect film's by the least movement, which also names any vacant site, and a distance from the defect is from the nearest of that site and its H. r²SCAN and LAK are meta-GGAs, and HSE06 is a screened hybrid. A quadrupole coupling, as NMR sees it, is C_Q = eQV_zz/h, where V_zz is the largest principal value in size of the electric field gradient at the nucleus, with the atoms at rest and no spin. η is that tensor's asymmetry, from 0 to 1, and near 1 the sign of C_Q means little. Q is 2.85783 for ²H, −25.58 for ¹⁷O, 772 for ¹¹⁵In, 107 for ⁷¹Ga and 122 for ⁶⁷Zn, in mb (Pyykkö, Mol. Phys. 116, 1328, 2018), the last good to 8%. The cores are frozen, so their polarisation is left out. The atoms described are any H, any hydroxyl's O, the nearest metal to any H on metal and, where electrons are trapped, the nearby metal or pair of metals whose spheres gain most s electrons in r²SCAN. Beside an H, those must also match the metals that hold the electrons in our DFT code. If that leaves no O or no metal, the most changed one is added, which is that within 4 Å whose 1s level the defect moves most, up or down. In, Ga and Zn count as bonded to O within 2.65, 2.35 and 2.5 Å, and to H within 2.45, 2.2 and 2.25, and H to O within 1.3. Against PySCF's r²SCAN with all electrons in 11 small molecules, the gradients at In, Ga and Zn were on average 10 to 12% too small with the usual potentials, and 2 to 4% with semicore ones, which free the next s and p shells. With either they were about 4% too small at O, and 3% too large at H. In four cells of amorphous InGaZnO₄, semicore potentials raised In's by 10%, Ga's by 9% and Zn's by 4%. No value here is corrected for that. In five defects' cells with the usual potentials, a cutoff of 600 eV or four k-points moved an element's in r²SCAN by under 1% on average. No larger cell was tried, and no second code has repeated a film. Against seven measured couplings of Zn, Ga and O in crystalline oxides and hydroxides, r²SCAN's median miss was 20%, which misses our bar of 15%, LAK's 20% and HSE06's 18%. r²SCAN's were 20 to 26% too small at three Ga, 43% at the one Zn, and up to 17% too large at three O. With semicore potentials, which we tried afterwards, its median miss was 18%. We found none at In or H, or in a film."], "members": [{"member": "cell 1, site 94, In 13 (4 O and 1 H)", "r²SCAN": 397.0, "LAK": 392.0, "HSE06": 415.0}, {"member": "cell 2, site 100, In 1 (5 O and 1 H)", "r²SCAN": 298.0, "LAK": 296.0, "HSE06": 310.0}, {"member": "cell 3, site 110, In 4 (4 O and 1 H)", "note": "Its form leaves a lasting rearrangement of the film.", "r²SCAN": 230.0, "LAK": 228.0, "HSE06": 240.0}, {"member": "cell 4, site 136, In 17 (4 O and 1 H)", "note": "Its form leaves a lasting rearrangement of the film.", "r²SCAN": 275.0, "LAK": 271.0, "HSE06": 290.0}, {"member": "cell 5, site 92, In 12 (5 O and 1 H)", "r²SCAN": 111.0, "LAK": 111.0, "HSE06": 115.0}, {"member": "cell 7, site 105, In 20 (5 O and 1 H)", "note": "Its form relaxes to another structure in HSE06.", "r²SCAN": 202.0, "LAK": 202.0, "HSE06": 211.0}, {"member": "cell 7, site 126, In 17 (5 O and 1 H)", "LAK": 149.0, "HSE06": 156.0}, {"r²SCAN": 284.0, "LAK": 278.0, "HSE06": 297.0}, {"member": "cell 8, site 155, In 23 (3 O and 1 H)", "r²SCAN": 364.0, "LAK": 363.0, "HSE06": 382.0}]}]}